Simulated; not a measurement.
{"material": "Al in Ag at 450 K", "family": "solutes at the grain boundaries of a chip's metals", "design": {"metal": "Ag", "solute": "Al", "kelvin": 450}, "subject": "A solute's segregation to high-angle grain boundaries of a metal", "method": "The DFT code: r²SCAN with PAW at 420 eV and Gaussian smearing of 0.2 eV, extrapolated to none, with spin where the host is Ni, and a starting spin on solutes that may keep one. One solute lies in a cube of 108 atoms, or at one of three high-angle boundaries in a periodic bicrystal of 88 to 100. The learned potential PET-OMat (or PET-MAD, for O and F in Ni) picks up to four sites at each, and DFT relaxes them. The boundaries' widths, the harmonic vibrations and the thermal expansion come from such a potential. White and Coghlan's isotherm combines the sites. Each energy is corrected, from DFT's stress, for the strain that the cell would release if the grain could swell or the boundary widen. The boundary's stiffness is the potential's.", "check_against_measurements": {"summary": "Fourteen pairs, eleven in Cu or Ni and one each in Al, Pt and Nb, were compared with tracer diffusion, Auger spectra, microanalysis and boundary energies (among them Divinski and co-workers' on Ag, Bi, Ge and Ni in Cu), whose methods can differ by 0.3 eV, and by 0.9 for Fe in Cu. The change between two solutes, which was tested only in Cu and Ni, was 0.28 eV off, against 0.46 for predicting no change (in Cu alone, 0.27 against 0.34), with 17 of 18 large changes in the right direction, and our values were on average 0.2 eV too strong, and up to 0.5, or 0.7 for Co in Nb, a metal that isn't offered because one of our boundaries in it is unsound. The measured values were about 0.6 of ours, so the error grows with the strength, and none stronger than −1.1 eV was checked outside Fe. In Fe, which isn't offered, ten pairs did worse than predicting no change (0.55 against 0.35). Six more pairs, whose measurements are probably only bounds, came out 0.2 to 0.7 eV stronger than those, and nothing checks a solute in Ag, the deepest site or the added volume. The clean boundaries' energies, which the reports print, failed a check against hot metals (0.92 J/m² in Cu, against 0.63).", "properties": {"free energy of segregation to the boundaries": {"bar": "missed, with an error in a change of 0.28 eV on the fourteen pairs that we picked after seeing the measurements and before calculating, which is just at the bar and beats the 0.46 of predicting no change, and of 0.47 eV, with 12 of 18 large changes in the right direction, under the rules as first written, where predicting no change gives 0.39", "least_change_taken_as_resolved": "0.55 eV"}}, "failed": {"a clean boundary's energy": "an error in a change of 0.60 in the logarithm, against a bar of 0.30 and 0.50 for predicting no change"}}, "limits": "Three ordered boundaries stand for a polycrystal's. The sites fill independently, so solutes neither attract nor repel one another, beyond their own images 7 to 10 Å away. Whether the solute would dissolve or precipitate isn't tested. A site is set aside if the boundary rebuilds around it and stays so without the solute. In the small cell one grain can slide about 1 Å towards a solute. Such sites are kept, and their number is rough. A solute with no preference comes out near −0.05 eV, since the sites that are counted can make several monolayers. A solute with spin starts from one state in each cell, and no lower one is sought. In test cells of non-magnetic metals, of which only Cu's had a grain boundary, other starts lowered none by more than 0.13 eV, except Co in Au (0.7 eV).", "values": [{"property": "volume that one dissolved atom adds", "value": -2.461, "unit": "Å³"}, {"property": "free energy of segregation to the boundaries", "value": -0.137, "unit": "eV"}, {"property": "segregation energy at the deepest site that was calculated", "value": -0.236, "unit": "eV"}], "free_energy_of_segregation_eV_by_kelvin": {"400": -0.14, "500": -0.137, "600": -0.141, "700": -0.149, "800": -0.16, "900": -0.172}, "report": "Ag is fcc here, with a = 4.105 Å and a bulk modulus of 102 GPa.\nIn the grain, Al (in place of one Ag, 12 neighbours at 2.87 Å and the next at 4.12) changes the volume by -2.46 Å³, or -14% of one Ag atom's. The learned potential PET-OMat relaxed that cell, and r²SCAN's forces on it were too small to ask for a further step.\nThe energy to move one Al from the grain to each site, without vibrations, so that a negative one attracts it. The learned potential PET-OMat picked and first relaxed these sites, and r²SCAN in the DFT code relaxed them further wherever its forces asked for that. A site's number names a place in that clean boundary, and is the same for every solute in this metal. Its count can take in other sites that are nearly alike.\n  Σ5(210) tilt, clean 0.58 J/m² at 0 K:\n    -0.24 eV, counted as 10.6 sites/nm² (in place of one Ag, 0.3 Å from site 1, with like sites only 2.62 Å apart, 9 neighbours at 2.53–2.86 Å and the next at 3.51)\n    -0.24 eV, counted as 5.3 sites/nm² (interstitial, 11 neighbours at 2.52–3.40 Å and the next at 4.10)\n    +0.00 eV, counted as 21.2 sites/nm² (in place of one Ag, 0.0 Å from site 6, 12 neighbours at 2.68–3.03 Å and the next at 4.07)\n  Σ9(221) tilt, clean 0.45 J/m² at 0 K:\n    -0.01 eV, counted as 7.9 sites/nm² (in place of one Ag, 0.1 Å from site 1, with like sites only 2.90 Å apart, 10 neighbours at 2.61–2.91 Å and the next at 4.00)\n    +0.10 eV, counted as 7.9 sites/nm² (in place of one Ag, 0.1 Å from site 2, with like sites only 2.90 Å apart, 10 neighbours at 2.63–2.90 Å and the next at 3.80)\n    +0.12 eV, counted as 7.9 sites/nm² (in place of one Ag, 0.0 Å from site 7, with like sites only 2.90 Å apart, 11 neighbours at 2.80–2.90 Å and the next at 4.07)\n    +0.31 eV, counted as 7.9 sites/nm² (interstitial, with like sites only 2.89 Å apart, 8 neighbours at 2.45–2.65 Å and the next at 3.58)\n  Σ5(100) twist, clean 0.47 J/m² at 0 K:\n    -0.07 eV, counted as 19.0 sites/nm² (in place of one Ag, 0.2 Å from site 1, with like sites only 2.71 Å apart, 10 neighbours at 2.60–3.12 Å and the next at 3.86)\n    -0.02 eV, counted as 23.7 sites/nm² (in place of one Ag, 0.0 Å from site 3, with like sites only 2.85 Å apart, 12 neighbours at 2.79–3.03 Å and the next at 4.07)\n    +0.07 eV, counted as 9.5 sites/nm² (interstitial, 9 neighbours at 2.51–2.78 Å and the next at 3.60)\nTo the three boundaries together, at 450 K and a quarter of a monolayer, the free energy of segregation is -0.14 eV. It would be -0.18 without the vibrations and thermal expansion, which are the learned potential's, on the structures that it relaxed.", "cells": [{"cell": "clean grain", "dft_version": "0.2.0", "k_mesh": [6, 6, 6], "energy_eV": -821225.5032094361, "stress_GPa": [[0.0319, -0.0, 0.0], [-0.0, 0.0319, -0.0], [0.0, -0.0, 0.0319]], "total_site_moment_bohr_magnetons": 0.0, "start_made_by": "the ideal lattice", "start_angstrom": {"symbols": ["Ag", "Ag", "Ag", "Ag", "Ag", "Ag", "Ag", "Ag", "Ag", "Ag", "Ag", "Ag", "Ag", "Ag", "Ag", "Ag", "Ag", "Ag", "Ag", "Ag", "Ag", "Ag", "Ag", "Ag", "Ag", "Ag", "Ag", "Ag", "Ag", "Ag", "Ag", "Ag", "Ag", "Ag", "Ag", "Ag", "Ag", "Ag", "Ag", "Ag", "Ag", "Ag", "Ag", "Ag", "Ag", "Ag", "Ag", "Ag", "Ag", "Ag", "Ag", "Ag", "Ag", "Ag", "Ag", "Ag", "Ag", "Ag", "Ag", "Ag", "Ag", "Ag", "Ag", "Ag", "Ag", "Ag", "Ag", "Ag", "Ag", "Ag", "Ag", "Ag", "Ag", "Ag", "Ag", "Ag", "Ag", "Ag", "Ag", "Ag", "Ag", "Ag", "Ag", "Ag", "Ag", "Ag", "Ag", "Ag", "Ag", "Ag", "Ag", "Ag", "Ag", "Ag", "Ag", "Ag", "Ag", "Ag", "Ag", "Ag", "Ag", "Ag", "Ag", "Ag", "Ag", "Ag", "Ag", "Ag"], "cell": [[12.3144, 0.0, 0.0], [0.0, 12.3144, 0.0], [0.0, 0.0, 12.3144]], "positions": [[0.0, 0.0, 0.0], [0.0, 2.0524, 2.0524], [2.0524, 0.0, 2.0524], [2.0524, 2.0524, 0.0], [0.0, 0.0, 4.1048], [0.0, 2.0524, 6.1572], [2.0524, 0.0, 6.1572], [2.0524, 2.0524, 4.1048], [0.0, 0.0, 8.2096], [0.0, 2.0524, 10.262], [2.0524, 0.0, 10.262], [2.0524, 2.0524, 8.2096], [0.0, 4.1048, 0.0], [0.0, 6.1572, 2.0524], [2.0524, 4.1048, 2.0524], [2.0524, 6.1572, 0.0], [0.0, 4.1048, 4.1048], [0.0, 6.1572, 6.1572], [2.0524, 4.1048, 6.1572], [2.0524, 6.1572, 4.1048], [0.0, 4.1048, 8.2096], [0.0, 6.1572, 10.262], [2.0524, 4.1048, 10.262], [2.0524, 6.1572, 8.2096], [0.0, 8.2096, 0.0], [0.0, 10.262, 2.0524], [2.0524, 8.2096, 2.0524], [2.0524, 10.262, 0.0], [0.0, 8.2096, 4.1048], [0.0, 10.262, 6.1572], [2.0524, 8.2096, 6.1572], [2.0524, 10.262, 4.1048], [0.0, 8.2096, 8.2096], [0.0, 10.262, 10.262], [2.0524, 8.2096, 10.262], [2.0524, 10.262, 8.2096], [4.1048, 0.0, 0.0], [4.1048, 2.0524, 2.0524], [6.1572, 0.0, 2.0524], [6.1572, 2.0524, 0.0], [4.1048, 0.0, 4.1048], [4.1048, 2.0524, 6.1572], [6.1572, 0.0, 6.1572], [6.1572, 2.0524, 4.1048], [4.1048, 0.0, 8.2096], [4.1048, 2.0524, 10.262], [6.1572, 0.0, 10.262], [6.1572, 2.0524, 8.2096], [4.1048, 4.1048, 0.0], [4.1048, 6.1572, 2.0524], [6.1572, 4.1048, 2.0524], [6.1572, 6.1572, 0.0], [4.1048, 4.1048, 4.1048], [4.1048, 6.1572, 6.1572], [6.1572, 4.1048, 6.1572], [6.1572, 6.1572, 4.1048], [4.1048, 4.1048, 8.2096], [4.1048, 6.1572, 10.262], [6.1572, 4.1048, 10.262], [6.1572, 6.1572, 8.2096], [4.1048, 8.2096, 0.0], [4.1048, 10.262, 2.0524], [6.1572, 8.2096, 2.0524], [6.1572, 10.262, 0.0], [4.1048, 8.2096, 4.1048], [4.1048, 10.262, 6.1572], [6.1572, 8.2096, 6.1572], [6.1572, 10.262, 4.1048], [4.1048, 8.2096, 8.2096], [4.1048, 10.262, 10.262], [6.1572, 8.2096, 10.262], [6.1572, 10.262, 8.2096], [8.2096, 0.0, 0.0], [8.2096, 2.0524, 2.0524], [10.262, 0.0, 2.0524], [10.262, 2.0524, 0.0], [8.2096, 0.0, 4.1048], [8.2096, 2.0524, 6.1572], [10.262, 0.0, 6.1572], [10.262, 2.0524, 4.1048], [8.2096, 0.0, 8.2096], [8.2096, 2.0524, 10.262], [10.262, 0.0, 10.262], [10.262, 2.0524, 8.2096], [8.2096, 4.1048, 0.0], [8.2096, 6.1572, 2.0524], [10.262, 4.1048, 2.0524], [10.262, 6.1572, 0.0], [8.2096, 4.1048, 4.1048], [8.2096, 6.1572, 6.1572], [10.262, 4.1048, 6.1572], [10.262, 6.1572, 4.1048], [8.2096, 4.1048, 8.2096], [8.2096, 6.1572, 10.262], [10.262, 4.1048, 10.262], [10.262, 6.1572, 8.2096], [8.2096, 8.2096, 0.0], [8.2096, 10.262, 2.0524], [10.262, 8.2096, 2.0524], [10.262, 10.262, 0.0], [8.2096, 8.2096, 4.1048], [8.2096, 10.262, 6.1572], [10.262, 8.2096, 6.1572], [10.262, 10.262, 4.1048], [8.2096, 8.2096, 8.2096], [8.2096, 10.262, 10.262], [10.262, 8.2096, 10.262], [10.262, 10.262, 8.2096]]}, "relaxed_by_dft_angstrom": {"symbols": ["Ag", "Ag", "Ag", "Ag", "Ag", "Ag", "Ag", "Ag", "Ag", "Ag", "Ag", "Ag", "Ag", "Ag", "Ag", "Ag", "Ag", "Ag", "Ag", "Ag", "Ag", "Ag", "Ag", "Ag", "Ag", "Ag", "Ag", "Ag", "Ag", "Ag", "Ag", "Ag", "Ag", "Ag", "Ag", "Ag", "Ag", "Ag", "Ag", "Ag", "Ag", "Ag", "Ag", "Ag", "Ag", "Ag", "Ag", "Ag", "Ag", "Ag", "Ag", "Ag", "Ag", "Ag", "Ag", "Ag", "Ag", "Ag", "Ag", "Ag", "Ag", "Ag", "Ag", "Ag", "Ag", "Ag", "Ag", "Ag", "Ag", "Ag", "Ag", "Ag", "Ag", "Ag", "Ag", "Ag", "Ag", "Ag", "Ag", "Ag", "Ag", "Ag", "Ag", "Ag", "Ag", "Ag", "Ag", "Ag", "Ag", "Ag", "Ag", "Ag", "Ag", "Ag", "Ag", "Ag", "Ag", "Ag", "Ag", "Ag", "Ag", "Ag", "Ag", "Ag", "Ag", "Ag", "Ag", "Ag"], "cell": [[12.3144, 0.0, 0.0], [0.0, 12.3144, 0.0], [0.0, 0.0, 12.3144]], "positions": [[0.0, 0.0, 0.0], [0.0, 2.0524, 2.0524], [2.0524, 0.0, 2.0524], [2.0524, 2.0524, 0.0], [0.0, 0.0, 4.1048], [0.0, 2.0524, 6.1572], [2.0524, 0.0, 6.1572], [2.0524, 2.0524, 4.1048], [0.0, 0.0, 8.2096], [0.0, 2.0524, 10.262], [2.0524, 0.0, 10.262], [2.0524, 2.0524, 8.2096], [0.0, 4.1048, 0.0], [0.0, 6.1572, 2.0524], [2.0524, 4.1048, 2.0524], [2.0524, 6.1572, 0.0], [0.0, 4.1048, 4.1048], [0.0, 6.1572, 6.1572], [2.0524, 4.1048, 6.1572], [2.0524, 6.1572, 4.1048], [0.0, 4.1048, 8.2096], [0.0, 6.1572, 10.262], [2.0524, 4.1048, 10.262], [2.0524, 6.1572, 8.2096], [0.0, 8.2096, 0.0], [0.0, 10.262, 2.0524], [2.0524, 8.2096, 2.0524], [2.0524, 10.262, 0.0], [0.0, 8.2096, 4.1048], [0.0, 10.262, 6.1572], [2.0524, 8.2096, 6.1572], [2.0524, 10.262, 4.1048], [0.0, 8.2096, 8.2096], [0.0, 10.262, 10.262], [2.0524, 8.2096, 10.262], [2.0524, 10.262, 8.2096], [4.1048, 0.0, 0.0], [4.1048, 2.0524, 2.0524], [6.1572, 0.0, 2.0524], [6.1572, 2.0524, 0.0], [4.1048, 0.0, 4.1048], [4.1048, 2.0524, 6.1572], [6.1572, 0.0, 6.1572], [6.1572, 2.0524, 4.1048], [4.1048, 0.0, 8.2096], [4.1048, 2.0524, 10.262], [6.1572, 0.0, 10.262], [6.1572, 2.0524, 8.2096], [4.1048, 4.1048, 0.0], [4.1048, 6.1572, 2.0524], [6.1572, 4.1048, 2.0524], [6.1572, 6.1572, 0.0], [4.1048, 4.1048, 4.1048], [4.1048, 6.1572, 6.1572], [6.1572, 4.1048, 6.1572], [6.1572, 6.1572, 4.1048], [4.1048, 4.1048, 8.2096], [4.1048, 6.1572, 10.262], [6.1572, 4.1048, 10.262], [6.1572, 6.1572, 8.2096], [4.1048, 8.2096, 0.0], [4.1048, 10.262, 2.0524], [6.1572, 8.2096, 2.0524], [6.1572, 10.262, 0.0], [4.1048, 8.2096, 4.1048], [4.1048, 10.262, 6.1572], [6.1572, 8.2096, 6.1572], [6.1572, 10.262, 4.1048], [4.1048, 8.2096, 8.2096], [4.1048, 10.262, 10.262], [6.1572, 8.2096, 10.262], [6.1572, 10.262, 8.2096], [8.2096, 0.0, 0.0], [8.2096, 2.0524, 2.0524], [10.262, 0.0, 2.0524], [10.262, 2.0524, 0.0], [8.2096, 0.0, 4.1048], [8.2096, 2.0524, 6.1572], [10.262, 0.0, 6.1572], [10.262, 2.0524, 4.1048], [8.2096, 0.0, 8.2096], [8.2096, 2.0524, 10.262], [10.262, 0.0, 10.262], [10.262, 2.0524, 8.2096], [8.2096, 4.1048, 0.0], [8.2096, 6.1572, 2.0524], [10.262, 4.1048, 2.0524], [10.262, 6.1572, 0.0], [8.2096, 4.1048, 4.1048], [8.2096, 6.1572, 6.1572], [10.262, 4.1048, 6.1572], [10.262, 6.1572, 4.1048], [8.2096, 4.1048, 8.2096], [8.2096, 6.1572, 10.262], [10.262, 4.1048, 10.262], [10.262, 6.1572, 8.2096], [8.2096, 8.2096, 0.0], [8.2096, 10.262, 2.0524], [10.262, 8.2096, 2.0524], [10.262, 10.262, 0.0], [8.2096, 8.2096, 4.1048], [8.2096, 10.262, 6.1572], [10.262, 8.2096, 6.1572], [10.262, 10.262, 4.1048], [8.2096, 8.2096, 8.2096], [8.2096, 10.262, 10.262], [10.262, 8.2096, 10.262], [10.262, 10.262, 8.2096]]}}, {"cell": "grain with one Al", "site": "in place of one Ag, 12 neighbours at 2.87 Å and the next at 4.12", "energy_from_the_grain_eV": 0.0, "k_mesh": [6, 6, 6], "energy_eV": -814162.1004108123, "stress_GPa": [[0.1666, 0.0, -0.0], [0.0, 0.1666, -0.0], [-0.0, -0.0, 0.1666]], "total_site_moment_bohr_magnetons": 0.0, "start_made_by": "relaxation in the learned potential PET-OMat", "start_angstrom": {"symbols": ["Al", "Ag", "Ag", "Ag", "Ag", "Ag", "Ag", "Ag", "Ag", "Ag", "Ag", "Ag", "Ag", "Ag", "Ag", "Ag", "Ag", "Ag", "Ag", "Ag", "Ag", "Ag", "Ag", "Ag", "Ag", "Ag", "Ag", "Ag", "Ag", "Ag", "Ag", "Ag", "Ag", "Ag", "Ag", "Ag", "Ag", "Ag", "Ag", "Ag", "Ag", "Ag", "Ag", "Ag", "Ag", "Ag", "Ag", "Ag", "Ag", "Ag", "Ag", "Ag", "Ag", "Ag", "Ag", "Ag", "Ag", "Ag", "Ag", "Ag", "Ag", "Ag", "Ag", "Ag", "Ag", "Ag", "Ag", "Ag", "Ag", "Ag", "Ag", "Ag", "Ag", "Ag", "Ag", "Ag", "Ag", "Ag", "Ag", "Ag", "Ag", "Ag", "Ag", "Ag", "Ag", "Ag", "Ag", "Ag", "Ag", "Ag", "Ag", "Ag", "Ag", "Ag", "Ag", "Ag", "Ag", "Ag", "Ag", "Ag", "Ag", "Ag", "Ag", "Ag", "Ag", "Ag", "Ag", "Ag"], "cell": [[12.3144, 0.0, 0.0], [0.0, 12.3144, 0.0], [0.0, 0.0, 12.3144]], "positions": [[0.001142, 0.002503, 0.005775], [0.001142, 2.032044, 2.035316], [2.030683, 0.002503, 2.035316], [2.030683, 2.032044, 0.005775], [0.001142, 0.002503, 4.126869], [0.001142, 2.058672, 6.162975], [2.05731, 0.002503, 6.162975], [2.051227, 2.052588, 4.105883], [0.001142, 0.002503, 8.199081], [0.001142, 2.032044, 10.290634], [2.030683, 0.002503, 10.290634], [2.051227, 2.052588, 8.220067], [0.001142, 4.123597, 0.005775], [0.001142, 6.159703, 2.061944], [2.051227, 4.102611, 2.05586], [2.05731, 6.159703, 0.005775], [0.001142, 4.100297, 4.103569], [0.001142, 6.159703, 6.162975], [2.052023, 4.106259, 6.162975], [2.052023, 6.159703, 4.109531], [0.001142, 4.100297, 8.222381], [0.001142, 6.159703, 10.264006], [2.051227, 4.102611, 10.27009], [2.052023, 6.159703, 8.216419], [0.001142, 8.195809, 0.005775], [0.001142, 10.287362, 2.035316], [2.051227, 8.216795, 2.05586], [2.030683, 10.287362, 0.005775], [0.001142, 8.219109, 4.103569], [0.001142, 10.260734, 6.162975], [2.052023, 8.213147, 6.162975], [2.051227, 10.266818, 4.105883], [0.001142, 8.219109, 8.222381], [0.001142, 10.287362, 10.290634], [2.051227, 8.216795, 10.27009], [2.051227, 10.266818, 8.220067], [4.122236, 0.002503, 0.005775], [4.101249, 2.052588, 2.05586], [6.158342, 0.002503, 2.061944], [6.158342, 2.058672, 0.005775], [4.098936, 0.002503, 4.103569], [4.104897, 2.053385, 6.162975], [6.158342, 0.002503, 6.162975], [6.158342, 2.053385, 4.109531], [4.098936, 0.002503, 8.222381], [4.101249, 2.052588, 10.27009], [6.158342, 0.002503, 10.264006], [6.158342, 2.053385, 8.216419], [4.098936, 4.100297, 0.005775], [4.104897, 6.159703, 2.056657], [6.158342, 4.106259, 2.056657], [6.158342, 6.159703, 0.005775], [4.105007, 4.106368, 4.10964], [4.104705, 6.159703, 6.162975], [6.158342, 4.106066, 6.162975], [6.158342, 6.159703, 4.109338], [4.105007, 4.106368, 8.21631], [4.104897, 6.159703, 10.269294], [6.158342, 4.106259, 10.269294], [6.158342, 6.159703, 8.216612], [4.098936, 8.219109, 0.005775], [4.101249, 10.266818, 2.05586], [6.158342, 8.213147, 2.056657], [6.158342, 10.260734, 0.005775], [4.105007, 8.213038, 4.10964], [4.104897, 10.266021, 6.162975], [6.158342, 8.21334, 6.162975], [6.158342, 10.266021, 4.109531], [4.105007, 8.213038, 8.21631], [4.101249, 10.266818, 10.27009], [6.158342, 8.213147, 10.269294], [6.158342, 10.266021, 8.216419], [8.194447, 0.002503, 0.005775], [8.215434, 2.052588, 2.05586], [10.286, 0.002503, 2.035316], [10.286, 2.032044, 0.005775], [8.217747, 0.002503, 4.103569], [8.211786, 2.053385, 6.162975], [10.259373, 0.002503, 6.162975], [10.265457, 2.052588, 4.105883], [8.217747, 0.002503, 8.222381], [8.215434, 2.052588, 10.27009], [10.286, 0.002503, 10.290634], [10.265457, 2.052588, 8.220067], [8.217747, 4.100297, 0.005775], [8.211786, 6.159703, 2.056657], [10.265457, 4.102611, 2.05586], [10.259373, 6.159703, 0.005775], [8.211676, 4.106368, 4.10964], [8.211978, 6.159703, 6.162975], [10.26466, 4.106259, 6.162975], [10.26466, 6.159703, 4.109531], [8.211676, 4.106368, 8.21631], [8.211786, 6.159703, 10.269294], [10.265457, 4.102611, 10.27009], [10.26466, 6.159703, 8.216419], [8.217747, 8.219109, 0.005775], [8.215434, 10.266818, 2.05586], [10.265457, 8.216795, 2.05586], [10.286, 10.287362, 0.005775], [8.211676, 8.213038, 4.10964], [8.211786, 10.266021, 6.162975], [10.26466, 8.213147, 6.162975], [10.265457, 10.266818, 4.105883], [8.211676, 8.213038, 8.21631], [8.215434, 10.266818, 10.27009], [10.265457, 8.216795, 10.27009], [10.265457, 10.266818, 8.220067]]}, "relaxed_by_dft_angstrom": {"symbols": ["Al", "Ag", "Ag", "Ag", "Ag", "Ag", "Ag", "Ag", "Ag", "Ag", "Ag", "Ag", "Ag", "Ag", "Ag", "Ag", "Ag", "Ag", "Ag", "Ag", "Ag", "Ag", "Ag", "Ag", "Ag", "Ag", "Ag", "Ag", "Ag", "Ag", "Ag", "Ag", "Ag", "Ag", "Ag", "Ag", "Ag", "Ag", "Ag", "Ag", "Ag", "Ag", "Ag", "Ag", "Ag", "Ag", "Ag", "Ag", "Ag", "Ag", "Ag", "Ag", "Ag", "Ag", "Ag", "Ag", "Ag", "Ag", "Ag", "Ag", "Ag", "Ag", "Ag", "Ag", "Ag", "Ag", "Ag", "Ag", "Ag", "Ag", "Ag", "Ag", "Ag", "Ag", "Ag", "Ag", "Ag", "Ag", "Ag", "Ag", "Ag", "Ag", "Ag", "Ag", "Ag", "Ag", "Ag", "Ag", "Ag", "Ag", "Ag", "Ag", "Ag", "Ag", "Ag", "Ag", "Ag", "Ag", "Ag", "Ag", "Ag", "Ag", "Ag", "Ag", "Ag", "Ag", "Ag", "Ag"], "cell": [[12.3144, 0.0, 0.0], [0.0, 12.3144, 0.0], [0.0, 0.0, 12.3144]], "positions": [[0.001142, 0.002503, 0.005775], [0.001142, 2.032044, 2.035316], [2.030683, 0.002503, 2.035316], [2.030683, 2.032044, 0.005775], [0.001142, 0.002503, 4.126869], [0.001142, 2.058672, 6.162975], [2.057311, 0.002503, 6.162975], [2.051227, 2.052588, 4.105883], [0.001142, 0.002503, 8.199081], [0.001142, 2.032044, 10.290634], [2.030683, 0.002503, 10.290634], [2.051227, 2.052588, 8.220067], [0.001142, 4.123597, 0.005775], [0.001142, 6.159703, 2.061944], [2.051227, 4.102611, 2.05586], [2.057311, 6.159703, 0.005775], [0.001142, 4.100297, 4.103569], [0.001142, 6.159703, 6.162975], [2.052023, 4.106259, 6.162975], [2.052023, 6.159703, 4.109531], [0.001142, 4.100297, 8.222381], [0.001142, 6.159703, 10.264006], [2.051227, 4.102611, 10.27009], [2.052023, 6.159703, 8.216419], [0.001142, 8.195809, 0.005775], [0.001142, 10.287362, 2.035316], [2.051227, 8.216795, 2.05586], [2.030683, 10.287362, 0.005775], [0.001142, 8.219109, 4.103569], [0.001142, 10.260734, 6.162975], [2.052023, 8.213147, 6.162975], [2.051227, 10.266818, 4.105883], [0.001142, 8.219109, 8.222381], [0.001142, 10.287362, 10.290634], [2.051227, 8.216795, 10.27009], [2.051227, 10.266818, 8.220067], [4.122236, 0.002503, 0.005775], [4.10125, 2.052588, 2.05586], [6.158342, 0.002503, 2.061944], [6.158342, 2.058672, 0.005775], [4.098936, 0.002503, 4.103569], [4.104898, 2.053385, 6.162975], [6.158342, 0.002503, 6.162975], [6.158342, 2.053385, 4.109531], [4.098936, 0.002503, 8.222381], [4.10125, 2.052588, 10.27009], [6.158342, 0.002503, 10.264006], [6.158342, 2.053385, 8.216419], [4.098936, 4.100297, 0.005775], [4.104898, 6.159703, 2.056657], [6.158342, 4.106259, 2.056657], [6.158342, 6.159703, 0.005775], [4.105007, 4.106368, 4.10964], [4.104705, 6.159703, 6.162975], [6.158342, 4.106066, 6.162975], [6.158342, 6.159703, 4.109338], [4.105007, 4.106368, 8.21631], [4.104898, 6.159703, 10.269293], [6.158342, 4.106259, 10.269293], [6.158342, 6.159703, 8.216612], [4.098936, 8.219109, 0.005775], [4.10125, 10.266818, 2.05586], [6.158342, 8.213147, 2.056657], [6.158342, 10.260734, 0.005775], [4.105007, 8.213038, 4.10964], [4.104898, 10.266021, 6.162975], [6.158342, 8.21334, 6.162975], [6.158342, 10.266021, 4.109531], [4.105007, 8.213038, 8.21631], [4.10125, 10.266818, 10.27009], [6.158342, 8.213147, 10.269293], [6.158342, 10.266021, 8.216419], [8.194448, 0.002503, 0.005775], [8.215434, 2.052588, 2.05586], [10.286001, 0.002503, 2.035316], [10.286001, 2.032044, 0.005775], [8.217748, 0.002503, 4.103569], [8.211786, 2.053385, 6.162975], [10.259373, 0.002503, 6.162975], [10.265457, 2.052588, 4.105883], [8.217748, 0.002503, 8.222381], [8.215434, 2.052588, 10.27009], [10.286001, 0.002503, 10.290634], [10.265457, 2.052588, 8.220067], [8.217748, 4.100297, 0.005775], [8.211786, 6.159703, 2.056657], [10.265457, 4.102611, 2.05586], [10.259373, 6.159703, 0.005775], [8.211677, 4.106368, 4.10964], [8.211979, 6.159703, 6.162975], [10.26466, 4.106259, 6.162975], [10.26466, 6.159703, 4.109531], [8.211677, 4.106368, 8.21631], [8.211786, 6.159703, 10.269293], [10.265457, 4.102611, 10.27009], [10.26466, 6.159703, 8.216419], [8.217748, 8.219109, 0.005775], [8.215434, 10.266818, 2.05586], [10.265457, 8.216795, 2.05586], [10.286001, 10.287362, 0.005775], [8.211677, 8.213038, 4.10964], [8.211786, 10.266021, 6.162975], [10.26466, 8.213147, 6.162975], [10.265457, 10.266818, 4.105883], [8.211677, 8.213038, 8.21631], [8.215434, 10.266818, 10.27009], [10.265457, 8.216795, 10.27009], [10.265457, 10.266818, 8.220067]]}}, {"cell": "clean Σ5(210) tilt boundary", "dft_version": "0.2.0", "k_mesh": [4, 4, 2], "energy_eV": -669141.2362920506, "stress_GPa": [[1.3057, 0.0132, -0.051], [0.0132, 1.2014, -0.0034], [-0.051, -0.0034, -0.1308]], "total_site_moment_bohr_magnetons": 0.0, "start_made_by": "relaxation in the learned potential PET-OMat", "start_angstrom": {"symbols": ["Ag", "Ag", "Ag", "Ag", "Ag", "Ag", "Ag", "Ag", "Ag", "Ag", "Ag", "Ag", "Ag", "Ag", "Ag", "Ag", "Ag", "Ag", "Ag", "Ag", "Ag", "Ag", "Ag", "Ag", "Ag", "Ag", "Ag", "Ag", "Ag", "Ag", "Ag", "Ag", "Ag", "Ag", "Ag", "Ag", "Ag", "Ag", "Ag", "Ag", "Ag", "Ag", "Ag", "Ag", "Ag", "Ag", "Ag", "Ag", "Ag", "Ag", "Ag", "Ag", "Ag", "Ag", "Ag", "Ag", "Ag", "Ag", "Ag", "Ag", "Ag", "Ag", "Ag", "Ag", "Ag", "Ag", "Ag", "Ag", "Ag", "Ag", "Ag", "Ag", "Ag", "Ag", "Ag", "Ag", "Ag", "Ag", "Ag", "Ag", "Ag", "Ag", "Ag", "Ag", "Ag", "Ag", "Ag", "Ag"], "cell": [[8.2096, 0.0, 0.0], [0.0, 9.178612, 0.0], [-2.086607, -0.99435, 21.018016]], "positions": [[4.089024, 8.256293, 16.627989], [6.142003, 0.903099, 17.234686], [4.088238, 2.681106, 18.264628], [4.086568, -0.025591, 19.234458], [6.138613, 1.785437, 20.091038], [6.138216, -0.969937, 21.029287], [2.067226, 1.858345, 0.949521], [4.119271, 3.669373, 1.806101], [4.117601, 0.962676, 2.775931], [2.063837, 2.740683, 3.805873], [2.064415, -0.023205, 4.41257], [4.09485, 1.889257, 15.314004], [6.152598, 3.696164, 14.006377], [2.047159, 0.931087, 13.394127], [4.10083, 2.707846, 12.372194], [4.102263, 0.012988, 11.399989], [2.05052, 1.821891, 10.520279], [4.103576, 3.630794, 9.64057], [4.10501, 0.935936, 8.668365], [6.158681, 2.712695, 7.646432], [2.053241, -0.052382, 7.034182], [4.11099, 1.754525, 5.726555], [6.141424, 3.666987, 16.627989], [-0.015197, 5.492405, 17.234686], [6.140638, 7.270412, 18.264628], [6.138968, 4.563715, 19.234458], [-0.018587, 6.374743, 20.091038], [-0.018984, 3.619369, 21.029287], [4.119626, 6.447651, 0.949521], [6.171671, 8.258678, 1.806101], [6.170001, 5.551982, 2.775931], [4.116237, 7.329989, 3.805873], [4.116815, 4.566101, 4.41257], [6.14725, 6.478562, 15.314004], [-0.004602, 8.28547, 14.006377], [4.099559, 5.520393, 13.394127], [6.15323, 7.297152, 12.372194], [6.154663, 4.602294, 11.399989], [4.10292, 6.411197, 10.520279], [6.155976, 8.2201, 9.64057], [6.15741, 5.525242, 8.668365], [0.001481, 7.302001, 7.646432], [4.105641, 4.536924, 7.034182], [6.16339, 6.343831, 5.726555], [-0.015776, 8.256293, 16.627989], [2.037203, 0.903099, 17.234686], [-0.016562, 2.681106, 18.264628], [-0.018232, -0.025591, 19.234458], [2.033813, 1.785437, 20.091038], [2.033416, -0.969937, 21.029287], [6.172026, 1.858345, 0.949521], [0.014471, 3.669373, 1.806101], [0.012801, 0.962676, 2.775931], [6.168637, 2.740683, 3.805873], [6.169215, -0.023205, 4.41257], [-0.00995, 1.889257, 15.314004], [2.047798, 3.696164, 14.006377], [6.151959, 0.931087, 13.394127], [-0.00397, 2.707846, 12.372194], [-0.002537, 0.012988, 11.399989], [6.15532, 1.821891, 10.520279], [-0.001224, 3.630794, 9.64057], [0.00021, 0.935936, 8.668365], [2.053881, 2.712695, 7.646432], [6.158041, -0.052382, 7.034182], [0.00619, 1.754525, 5.726555], [2.036624, 3.666987, 16.627989], [4.089603, 5.492405, 17.234686], [2.035838, 7.270412, 18.264628], [2.034168, 4.563715, 19.234458], [4.086213, 6.374743, 20.091038], [4.085816, 3.619369, 21.029287], [0.014826, 6.447651, 0.949521], [2.066871, 8.258678, 1.806101], [2.065201, 5.551982, 2.775931], [0.011437, 7.329989, 3.805873], [0.012015, 4.566101, 4.41257], [2.04245, 6.478562, 15.314004], [4.100198, 8.28547, 14.006377], [-0.005241, 5.520393, 13.394127], [2.04843, 7.297152, 12.372194], [2.049863, 4.602294, 11.399989], [-0.00188, 6.411197, 10.520279], [2.051176, 8.2201, 9.64057], [2.05261, 5.525242, 8.668365], [4.106281, 7.302001, 7.646432], [0.000841, 4.536924, 7.034182], [2.05859, 6.343831, 5.726555]]}, "relaxed_by_dft_angstrom": {"symbols": ["Ag", "Ag", "Ag", "Ag", "Ag", "Ag", "Ag", "Ag", "Ag", "Ag", "Ag", "Ag", "Ag", "Ag", "Ag", "Ag", "Ag", "Ag", "Ag", "Ag", "Ag", "Ag", "Ag", "Ag", "Ag", "Ag", "Ag", "Ag", "Ag", "Ag", "Ag", "Ag", "Ag", "Ag", "Ag", "Ag", "Ag", "Ag", "Ag", "Ag", "Ag", "Ag", "Ag", "Ag", "Ag", "Ag", "Ag", "Ag", "Ag", "Ag", "Ag", "Ag", "Ag", "Ag", "Ag", "Ag", "Ag", "Ag", "Ag", "Ag", "Ag", "Ag", "Ag", "Ag", "Ag", "Ag", "Ag", "Ag", "Ag", "Ag", "Ag", "Ag", "Ag", "Ag", "Ag", "Ag", "Ag", "Ag", "Ag", "Ag", "Ag", "Ag", "Ag", "Ag", "Ag", "Ag", "Ag", "Ag"], "cell": [[8.2096, 0.0, 0.0], [0.0, 9.178612, 0.0], [-2.086607, -0.99435, 21.018016]], "positions": [[4.089024, 8.256293, 16.627989], [6.142003, 0.903099, 17.234686], [4.088238, 2.681106, 18.264628], [4.086568, -0.025591, 19.234458], [6.138613, 1.785437, 20.091038], [6.138216, -0.969937, 21.029287], [2.067226, 1.858345, 0.949521], [4.119271, 3.669373, 1.806101], [4.117601, 0.962676, 2.775931], [2.063837, 2.740683, 3.805873], [2.064415, -0.023205, 4.41257], [4.09485, 1.889257, 15.314004], [6.152598, 3.696164, 14.006377], [2.047159, 0.931087, 13.394127], [4.10083, 2.707846, 12.372194], [4.102263, 0.012988, 11.399989], [2.05052, 1.821891, 10.520279], [4.103576, 3.630794, 9.64057], [4.10501, 0.935936, 8.668365], [6.158681, 2.712695, 7.646432], [2.053241, -0.052382, 7.034182], [4.11099, 1.754525, 5.726555], [6.141424, 3.666987, 16.627989], [-0.015197, 5.492405, 17.234686], [6.140638, 7.270412, 18.264628], [6.138968, 4.563715, 19.234458], [-0.018587, 6.374743, 20.091038], [-0.018984, 3.619369, 21.029287], [4.119626, 6.447651, 0.949521], [6.171671, 8.258679, 1.806101], [6.170001, 5.551982, 2.775931], [4.116237, 7.329989, 3.805873], [4.116815, 4.566101, 4.41257], [6.14725, 6.478563, 15.314004], [-0.004602, 8.28547, 14.006377], [4.099559, 5.520393, 13.394127], [6.15323, 7.297152, 12.372194], [6.154663, 4.602294, 11.399989], [4.10292, 6.411197, 10.520279], [6.155976, 8.2201, 9.64057], [6.15741, 5.525242, 8.668365], [0.001481, 7.302001, 7.646432], [4.105641, 4.536924, 7.034182], [6.16339, 6.343831, 5.726555], [-0.015776, 8.256293, 16.627989], [2.037203, 0.903099, 17.234686], [-0.016562, 2.681106, 18.264628], [-0.018232, -0.025591, 19.234458], [2.033813, 1.785437, 20.091038], [2.033416, -0.969937, 21.029287], [6.172026, 1.858345, 0.949521], [0.014471, 3.669373, 1.806101], [0.012801, 0.962676, 2.775931], [6.168637, 2.740683, 3.805873], [6.169215, -0.023205, 4.41257], [-0.00995, 1.889257, 15.314004], [2.047798, 3.696164, 14.006377], [6.151959, 0.931087, 13.394127], [-0.00397, 2.707846, 12.372194], [-0.002537, 0.012988, 11.399989], [6.15532, 1.821891, 10.520279], [-0.001224, 3.630794, 9.64057], [0.00021, 0.935936, 8.668365], [2.053881, 2.712695, 7.646432], [6.158041, -0.052382, 7.034182], [0.00619, 1.754525, 5.726555], [2.036624, 3.666987, 16.627989], [4.089603, 5.492405, 17.234686], [2.035838, 7.270412, 18.264628], [2.034168, 4.563715, 19.234458], [4.086213, 6.374743, 20.091038], [4.085816, 3.619369, 21.029287], [0.014826, 6.447651, 0.949521], [2.066871, 8.258679, 1.806101], [2.065201, 5.551982, 2.775931], [0.011437, 7.329989, 3.805873], [0.012015, 4.566101, 4.41257], [2.04245, 6.478563, 15.314004], [4.100198, 8.28547, 14.006377], [-0.005241, 5.520393, 13.394127], [2.04843, 7.297152, 12.372194], [2.049863, 4.602294, 11.399989], [-0.00188, 6.411197, 10.520279], [2.051176, 8.2201, 9.64057], [2.05261, 5.525242, 8.668365], [4.106281, 7.302001, 7.646432], [0.000841, 4.536924, 7.034182], [2.05859, 6.343831, 5.726555]]}}, {"cell": "Σ5(210) tilt boundary with one Al", "site": "in place of one Ag, 0.3 Å from site 1, with like sites only 2.62 Å apart, 9 neighbours at 2.53–2.86 Å and the next at 3.51", "energy_from_the_grain_eV": -0.236, "k_mesh": [4, 4, 2], "energy_eV": -662078.0595426457, "stress_GPa": [[1.5776, 0.0139, -0.0326], [0.0139, 1.3406, 0.1647], [-0.0326, 0.1647, 0.3508]], "total_site_moment_bohr_magnetons": 0.0, "start_made_by": "relaxation in the learned potential PET-OMat", "start_angstrom": {"symbols": ["Ag", "Ag", "Ag", "Ag", "Ag", "Ag", "Ag", "Ag", "Ag", "Ag", "Ag", "Ag", "Ag", "Ag", "Ag", "Ag", "Ag", "Ag", "Ag", "Ag", "Ag", "Ag", "Ag", "Ag", "Ag", "Ag", "Ag", "Ag", "Ag", "Ag", "Ag", "Ag", "Ag", "Ag", "Ag", "Ag", "Ag", "Ag", "Ag", "Ag", "Ag", "Ag", "Ag", "Ag", "Al", "Ag", "Ag", "Ag", "Ag", "Ag", "Ag", "Ag", "Ag", "Ag", "Ag", "Ag", "Ag", "Ag", "Ag", "Ag", "Ag", "Ag", "Ag", "Ag", "Ag", "Ag", "Ag", "Ag", "Ag", "Ag", "Ag", "Ag", "Ag", "Ag", "Ag", "Ag", "Ag", "Ag", "Ag", "Ag", "Ag", "Ag", "Ag", "Ag", "Ag", "Ag", "Ag", "Ag"], "cell": [[8.2096, 0.0, 0.0], [0.0, 9.178612, 0.0], [-2.086607, -0.99435, 21.018016]], "positions": [[4.091105, 8.201162, 16.644621], [6.277625, 0.731682, 17.06953], [4.090422, 2.496467, 18.237773], [4.088368, -0.139888, 19.245801], [6.145143, 1.677904, 20.058266], [6.148775, -1.06295, 21.026413], [2.068594, 1.768236, 0.9173], [4.118413, 3.585904, 1.79671], [4.11627, 0.886082, 2.774849], [2.065346, 2.668792, 3.78389], [2.06678, -0.0898, 4.430051], [4.094556, 1.893589, 15.318638], [6.137812, 3.845587, 14.029966], [2.039531, 1.061564, 13.41208], [4.098837, 2.83121, 12.39065], [4.100347, 0.132475, 11.423523], [2.040646, 1.936506, 10.544772], [4.101212, 3.741849, 9.659472], [4.102661, 1.032992, 8.692371], [6.158459, 2.802869, 7.658801], [2.047361, 0.037206, 7.05718], [4.110309, 1.765849, 5.73477], [6.105428, 3.544064, 16.640508], [-0.013802, 5.355016, 17.180505], [6.156749, 7.176722, 18.248947], [6.124735, 4.464056, 19.229935], [-0.016131, 6.27257, 20.08268], [-0.017159, 3.523652, 21.018142], [4.12305, 6.359986, 0.938059], [6.173011, 8.181529, 1.811704], [6.172202, 5.472588, 2.764131], [4.118255, 7.25948, 3.789578], [4.120438, 4.496523, 4.414406], [6.159828, 6.554597, 15.343154], [-0.007357, 8.456018, 14.237729], [4.097604, 5.663216, 13.413773], [6.18298, 7.434277, 12.427404], [6.149558, 4.73467, 11.421635], [4.101107, 6.538794, 10.550405], [6.164358, 8.33049, 9.678099], [6.152636, 5.628088, 8.683866], [-0.00115, 7.391237, 7.653572], [4.102633, 4.625223, 7.041402], [6.16032, 6.353965, 5.728288], [-0.012544, 7.981666, 16.722062], [1.905954, 0.731236, 17.070706], [-0.014711, 2.603612, 18.261364], [-0.015125, -0.127586, 19.164072], [2.032213, 1.678436, 20.058901], [2.026462, -1.063183, 21.026979], [6.173591, 1.770247, 0.938893], [0.018498, 3.586112, 1.79605], [0.017582, 0.886232, 2.775384], [6.169828, 2.66865, 3.783365], [6.170868, -0.088137, 4.428202], [-0.010875, 2.054791, 15.269817], [2.058242, 3.844958, 14.031265], [6.15539, 1.061747, 13.41202], [-0.005812, 2.854108, 12.388298], [-0.005692, 0.121552, 11.502185], [6.160829, 1.937004, 10.54487], [-0.003021, 3.744518, 9.655089], [-0.002435, 1.026695, 8.709615], [2.049078, 2.802793, 7.65755], [6.158451, 0.036286, 7.055967], [0.005566, 1.767201, 5.735063], [2.076322, 3.543681, 16.641755], [4.090549, 5.408327, 17.218294], [2.024493, 7.176765, 18.248984], [2.052961, 4.464272, 19.229582], [4.088952, 6.283625, 20.084171], [4.087623, 3.510759, 21.011188], [0.014854, 6.360405, 0.938559], [2.067947, 8.178199, 1.813058], [2.067377, 5.473373, 2.769126], [0.012245, 7.259326, 3.791454], [0.012796, 4.495846, 4.412618], [2.028843, 6.555727, 15.342749], [4.097873, 8.414215, 14.026398], [-0.006849, 5.664804, 13.427387], [2.014249, 7.434372, 12.427161], [2.050762, 4.73439, 11.42202], [-0.003907, 6.527101, 10.541633], [2.038114, 8.330371, 9.678692], [2.05225, 5.628317, 8.683884], [4.103069, 7.395465, 7.660261], [-0.002284, 4.627151, 7.038607], [2.059824, 6.353817, 5.729215]]}, "relaxed_by_dft_angstrom": {"symbols": ["Ag", "Ag", "Ag", "Ag", "Ag", "Ag", "Ag", "Ag", "Ag", "Ag", "Ag", "Ag", "Ag", "Ag", "Ag", "Ag", "Ag", "Ag", "Ag", "Ag", "Ag", "Ag", "Ag", "Ag", "Ag", "Ag", "Ag", "Ag", "Ag", "Ag", "Ag", "Ag", "Ag", "Ag", "Ag", "Ag", "Ag", "Ag", "Ag", "Ag", "Ag", "Ag", "Ag", "Ag", "Al", "Ag", "Ag", "Ag", "Ag", "Ag", "Ag", "Ag", "Ag", "Ag", "Ag", "Ag", "Ag", "Ag", "Ag", "Ag", "Ag", "Ag", "Ag", "Ag", "Ag", "Ag", "Ag", "Ag", "Ag", "Ag", "Ag", "Ag", "Ag", "Ag", "Ag", "Ag", "Ag", "Ag", "Ag", "Ag", "Ag", "Ag", "Ag", "Ag", "Ag", "Ag", "Ag", "Ag"], "cell": [[8.2096, 0.0, 0.0], [0.0, 9.178612, 0.0], [-2.086607, -0.99435, 21.018016]], "positions": [[4.089305, 8.19461, 16.644434], [6.266758, 0.731476, 17.088016], [4.090686, 2.495913, 18.238165], [4.088882, -0.143612, 19.24742], [6.146366, 1.673839, 20.063098], [6.149967, -1.067284, 21.027788], [2.067961, 1.763294, 0.927089], [4.116075, 3.582124, 1.799536], [4.117372, 0.884415, 2.781483], [2.065982, 2.672431, 3.793076], [2.06746, -0.086236, 4.433711], [4.092477, 1.891651, 15.319038], [6.146689, 3.841567, 14.035039], [2.041285, 1.056766, 13.403157], [4.099516, 2.834161, 12.393727], [4.099825, 0.13164, 11.420696], [2.043627, 1.937754, 10.537383], [4.101406, 3.743159, 9.658605], [4.102958, 1.03865, 8.686046], [6.157911, 2.814789, 7.643128], [2.045923, 0.049434, 7.053099], [4.108931, 1.778721, 5.735064], [6.114673, 3.543614, 16.641412], [-0.014988, 5.35681, 17.193477], [6.156697, 7.173624, 18.249335], [6.125234, 4.462315, 19.232543], [-0.017456, 6.265102, 20.088315], [-0.017187, 3.521373, 21.021996], [4.12214, 6.355157, 0.946698], [6.173675, 8.177022, 1.812263], [6.172886, 5.47182, 2.77252], [4.11901, 7.265156, 3.802022], [4.119896, 4.498601, 4.418417], [6.159715, 6.530225, 15.337453], [-0.005033, 8.44555, 14.218936], [4.09822, 5.656041, 13.411981], [6.182209, 7.435628, 12.420803], [6.149144, 4.733074, 11.416394], [4.100307, 6.538231, 10.542698], [6.161342, 8.332235, 9.672135], [6.152199, 5.634523, 8.677201], [-0.001036, 7.405101, 7.644558], [4.10208, 4.636593, 7.038318], [6.165171, 6.374437, 5.729341], [-0.014109, 7.996414, 16.706444], [1.914721, 0.732227, 17.09561], [-0.016164, 2.601911, 18.264095], [-0.017548, -0.131894, 19.170393], [2.030209, 1.673517, 20.063767], [2.02413, -1.067426, 21.028518], [6.173703, 1.765225, 0.94737], [0.019977, 3.582349, 1.799583], [0.017602, 0.883874, 2.782048], [6.171187, 2.672795, 3.797653], [6.171398, -0.085235, 4.430006], [-0.010265, 2.023923, 15.271887], [2.051815, 3.839994, 14.036574], [6.156362, 1.057331, 13.405242], [-0.005298, 2.85115, 12.385014], [-0.004737, 0.120834, 11.486657], [6.158223, 1.937359, 10.537866], [-0.003736, 3.746101, 9.65426], [-0.003068, 1.032572, 8.706427], [2.048097, 2.814751, 7.646335], [6.159668, 0.047428, 7.049816], [0.008127, 1.78158, 5.73789], [2.066635, 3.543725, 16.643402], [4.090901, 5.400806, 17.210517], [2.021492, 7.171864, 18.251206], [2.052139, 4.461884, 19.233705], [4.08882, 6.276724, 20.085125], [4.08728, 3.506416, 21.015844], [0.015247, 6.355526, 0.946409], [2.067252, 8.175647, 1.815501], [2.067487, 5.473887, 2.776998], [0.013248, 7.266128, 3.801758], [0.014655, 4.499097, 4.418029], [2.027774, 6.526288, 15.339129], [4.099729, 8.408653, 14.030227], [-0.005582, 5.659695, 13.407568], [2.017601, 7.435163, 12.421974], [2.050474, 4.732934, 11.418012], [-0.003734, 6.529097, 10.532271], [2.041025, 8.332385, 9.673821], [2.052035, 5.634273, 8.678674], [4.101899, 7.40832, 7.64119], [-0.00125, 4.639788, 7.036784], [2.056579, 6.374723, 5.73065]]}}, {"cell": "Σ5(210) tilt boundary with one Al", "site": "interstitial, 11 neighbours at 2.52–3.40 Å and the next at 4.10", "energy_from_the_grain_eV": -0.235, "k_mesh": [4, 4, 2], "energy_eV": -669681.9785415864, "stress_GPa": [[0.6539, 0.0137, -0.033], [0.0137, 0.4294, -0.0037], [-0.033, -0.0037, -0.9498]], "total_site_moment_bohr_magnetons": 0.0, "start_made_by": "relaxation in the learned potential PET-OMat", "start_angstrom": {"symbols": ["Ag", "Ag", "Ag", "Ag", "Ag", "Ag", "Ag", "Ag", "Ag", "Ag", "Ag", "Ag", "Ag", "Ag", "Ag", "Ag", "Ag", "Ag", "Ag", "Ag", "Ag", "Ag", "Ag", "Ag", "Ag", "Ag", "Ag", "Ag", "Ag", "Ag", "Ag", "Ag", "Ag", "Ag", "Ag", "Ag", "Ag", "Ag", "Ag", "Ag", "Ag", "Ag", "Ag", "Ag", "Ag", "Ag", "Ag", "Ag", "Ag", "Ag", "Ag", "Ag", "Ag", "Ag", "Ag", "Ag", "Ag", "Ag", "Ag", "Ag", "Ag", "Ag", "Ag", "Ag", "Ag", "Ag", "Ag", "Ag", "Ag", "Ag", "Ag", "Ag", "Ag", "Ag", "Ag", "Ag", "Ag", "Ag", "Ag", "Ag", "Ag", "Ag", "Ag", "Ag", "Ag", "Ag", "Ag", "Ag", "Al"], "cell": [[8.2096, 0.0, 0.0], [0.0, 9.178612, 0.0], [-2.086607, -0.99435, 21.018016]], "positions": [[4.163884, 8.216232, 16.662546], [6.144527, 0.900739, 17.310353], [4.108466, 2.695816, 18.332597], [4.118278, -0.035956, 19.29514], [6.142446, 1.792262, 20.151452], [6.142891, -0.973347, 21.074519], [2.0677, 1.874612, 0.994474], [4.121973, 3.695172, 1.85585], [4.117972, 0.982427, 2.783789], [2.068405, 2.769203, 3.8387], [2.07125, 0.00041, 4.419725], [4.054262, 1.820126, 15.317773], [6.155383, 3.65843, 14.019051], [2.050034, 0.975992, 13.089584], [4.122606, 2.735096, 12.320016], [4.135815, 0.015872, 11.343949], [2.051758, 1.858274, 10.411349], [4.108689, 3.653416, 9.616296], [4.112741, 0.957835, 8.628099], [6.159166, 2.735621, 7.606474], [2.052676, -0.042251, 7.036844], [4.11533, 1.76699, 5.715749], [6.143602, 3.609704, 16.633952], [-0.030707, 5.445787, 17.265515], [6.145361, 7.23941, 18.321572], [6.143508, 4.551444, 19.259814], [-0.003931, 6.368806, 20.106595], [-0.017914, 3.639045, 21.075379], [4.122261, 6.460519, 0.967063], [6.166481, 8.271038, 1.811251], [6.173534, 5.582602, 2.801025], [4.118968, 7.357037, 3.822242], [4.120481, 4.601545, 4.432802], [6.149177, 6.414613, 15.322547], [-0.100214, 8.259777, 13.974201], [4.114189, 5.485721, 13.384743], [6.15254, 7.268387, 12.314135], [6.156151, 4.596585, 11.392632], [4.087598, 6.412541, 10.520851], [6.15625, 8.217482, 9.602071], [6.159109, 5.539202, 8.671371], [0.004148, 7.320747, 7.65216], [4.108041, 4.567257, 7.038712], [6.166838, 6.369782, 5.735674], [-0.083306, 8.218155, 16.659936], [2.038829, 0.936988, 17.530277], [-0.031078, 2.696461, 18.332059], [-0.041926, -0.035506, 19.29364], [2.037913, 1.810791, 20.196608], [2.036224, -0.961354, 21.035276], [6.178276, 1.873488, 0.996111], [0.01779, 3.690292, 1.838867], [0.020117, 0.983287, 2.796072], [6.170866, 2.770768, 3.83278], [6.170149, 0.002195, 4.401727], [0.035673, 1.819005, 15.315874], [2.048413, 3.65307, 14.00235], [6.152985, 0.953576, 13.320715], [-0.022027, 2.734656, 12.318507], [-0.034383, 0.015632, 11.343741], [6.156617, 1.840411, 10.460172], [-0.004429, 3.654208, 9.61243], [-0.006725, 0.95725, 8.629399], [2.053959, 2.738316, 7.591733], [6.15806, -0.042117, 7.012831], [0.005147, 1.765681, 5.717625], [2.03949, 3.6237, 16.643999], [4.110847, 5.444992, 17.266734], [2.038879, 7.251413, 18.260585], [2.037964, 4.555603, 19.24966], [4.079858, 6.36844, 20.103908], [4.092192, 3.639175, 21.076213], [0.018525, 6.464132, 0.969731], [2.078083, 8.272982, 1.818969], [2.068696, 5.580988, 2.80029], [0.015725, 7.359863, 3.818999], [0.015825, 4.597996, 4.422068], [2.044307, 6.272812, 15.329419], [4.196577, 8.261999, 13.977523], [-0.017067, 5.486151, 13.383149], [2.050727, 7.2935, 12.400927], [2.050477, 4.604013, 11.40229], [0.014315, 6.413556, 10.522741], [2.052212, 8.234172, 9.646933], [2.051499, 5.540179, 8.667304], [4.103879, 7.320449, 7.650738], [-0.00218, 4.567261, 7.030783], [2.058362, 6.368272, 5.735341], [2.044489, -0.241239, 15.299024]]}, "relaxed_by_dft_angstrom": {"symbols": ["Ag", "Ag", "Ag", "Ag", "Ag", "Ag", "Ag", "Ag", "Ag", "Ag", "Ag", "Ag", "Ag", "Ag", "Ag", "Ag", "Ag", "Ag", "Ag", "Ag", "Ag", "Ag", "Ag", "Ag", "Ag", "Ag", "Ag", "Ag", "Ag", "Ag", "Ag", "Ag", "Ag", "Ag", "Ag", "Ag", "Ag", "Ag", "Ag", "Ag", "Ag", "Ag", "Ag", "Ag", "Ag", "Ag", "Ag", "Ag", "Ag", "Ag", "Ag", "Ag", "Ag", "Ag", "Ag", "Ag", "Ag", "Ag", "Ag", "Ag", "Ag", "Ag", "Ag", "Ag", "Ag", "Ag", "Ag", "Ag", "Ag", "Ag", "Ag", "Ag", "Ag", "Ag", "Ag", "Ag", "Ag", "Ag", "Ag", "Ag", "Ag", "Ag", "Ag", "Ag", "Ag", "Ag", "Ag", "Ag", "Al"], "cell": [[8.2096, 0.0, 0.0], [0.0, 9.178612, 0.0], [-2.086607, -0.99435, 21.018016]], "positions": [[4.174419, 8.213487, 16.66354], [6.144183, 0.904922, 17.312979], [4.10673, 2.694872, 18.332125], [4.114215, -0.039798, 19.296168], [6.142459, 1.788799, 20.152743], [6.142392, -0.973285, 21.077414], [2.066949, 1.874587, 1.001617], [4.120955, 3.693019, 1.856219], [4.117703, 0.987435, 2.790736], [2.069024, 2.777708, 3.855199], [2.069642, 0.003964, 4.421948], [4.065212, 1.812696, 15.315764], [6.154183, 3.66377, 14.020463], [2.051002, 0.973266, 13.090322], [4.121561, 2.737067, 12.315513], [4.132318, 0.013832, 11.342815], [2.051781, 1.85589, 10.407378], [4.105265, 3.651585, 9.612125], [4.111926, 0.959427, 8.623565], [6.158944, 2.740794, 7.593375], [2.05478, -0.037814, 7.032148], [4.117082, 1.779765, 5.715044], [6.144453, 3.617286, 16.632905], [-0.022236, 5.444083, 17.261587], [6.145315, 7.232423, 18.32798], [6.142842, 4.547462, 19.264988], [0.000323, 6.366444, 20.108589], [-0.016339, 3.636129, 21.078866], [4.121851, 6.457667, 0.972076], [6.166565, 8.271373, 1.815027], [6.174578, 5.584366, 2.804967], [4.119017, 7.367731, 3.828658], [4.119242, 4.609852, 4.433152], [6.148938, 6.389888, 15.322882], [-0.116115, 8.255389, 13.977316], [4.107307, 5.482929, 13.38301], [6.153136, 7.260795, 12.306103], [6.156457, 4.593794, 11.385417], [4.084706, 6.410041, 10.517848], [6.155833, 8.216379, 9.604047], [6.157848, 5.539278, 8.66604], [0.004894, 7.328322, 7.6413], [4.107437, 4.571869, 7.032485], [6.166738, 6.384689, 5.734379], [-0.093018, 8.217359, 16.661158], [2.037979, 0.930926, 17.52598], [-0.02995, 2.696319, 18.331283], [-0.039071, -0.038615, 19.295765], [2.036564, 1.806603, 20.195021], [2.035759, -0.96146, 21.041524], [6.177463, 1.873019, 1.002626], [0.017807, 3.689194, 1.841841], [0.020513, 0.988837, 2.803134], [6.170241, 2.780407, 3.848291], [6.171102, 0.008711, 4.407481], [0.023073, 1.814079, 15.31482], [2.051054, 3.641759, 14.007035], [6.154582, 0.958952, 13.312198], [-0.020594, 2.737615, 12.315848], [-0.029941, 0.014363, 11.342925], [6.156498, 1.838004, 10.45368], [-0.001021, 3.651599, 9.610177], [-0.006458, 0.958409, 8.622645], [2.054309, 2.744491, 7.578098], [6.155262, -0.037989, 7.012179], [0.005233, 1.775512, 5.716057], [2.039941, 3.61325, 16.641296], [4.102291, 5.442655, 17.265674], [2.038412, 7.251845, 18.258468], [2.037562, 4.553766, 19.249537], [4.076361, 6.364946, 20.107864], [4.089078, 3.634898, 21.079097], [0.018675, 6.462726, 0.974166], [2.077827, 8.273687, 1.819538], [2.068176, 5.584954, 2.804772], [0.01638, 7.369322, 3.825963], [0.016106, 4.605464, 4.426073], [2.045715, 6.241914, 15.330448], [4.213356, 8.257642, 13.979168], [-0.007887, 5.481702, 13.382845], [2.050139, 7.299478, 12.405608], [2.050294, 4.60527, 11.40219], [0.017088, 6.41064, 10.516282], [2.052633, 8.232794, 9.646127], [2.051887, 5.539979, 8.663015], [4.102031, 7.326092, 7.642362], [-0.001582, 4.573069, 7.028011], [2.060013, 6.386493, 5.73554], [2.045153, -0.257191, 15.29406]]}}, {"cell": "Σ5(210) tilt boundary with one Al", "site": "in place of one Ag, 0.0 Å from site 6, 12 neighbours at 2.68–3.03 Å and the next at 4.07", "energy_from_the_grain_eV": 0.002, "k_mesh": [4, 4, 2], "energy_eV": -662077.8294760323, "stress_GPa": [[1.4308, 0.015, -0.0335], [0.015, 1.4017, 0.0441], [-0.0335, 0.0441, 0.13]], "total_site_moment_bohr_magnetons": 0.0, "start_made_by": "relaxation in the learned potential PET-OMat", "start_angstrom": {"symbols": ["Ag", "Ag", "Ag", "Ag", "Ag", "Ag", "Ag", "Ag", "Ag", "Ag", "Ag", "Ag", "Ag", "Ag", "Ag", "Ag", "Ag", "Ag", "Ag", "Ag", "Ag", "Ag", "Ag", "Ag", "Ag", "Ag", "Ag", "Ag", "Ag", "Ag", "Ag", "Ag", "Ag", "Ag", "Ag", "Ag", "Ag", "Ag", "Ag", "Ag", "Ag", "Ag", "Ag", "Ag", "Ag", "Ag", "Ag", "Ag", "Ag", "Ag", "Ag", "Ag", "Ag", "Ag", "Ag", "Ag", "Ag", "Ag", "Ag", "Ag", "Ag", "Ag", "Ag", "Ag", "Ag", "Ag", "Ag", "Ag", "Ag", "Ag", "Ag", "Ag", "Ag", "Al", "Ag", "Ag", "Ag", "Ag", "Ag", "Ag", "Ag", "Ag", "Ag", "Ag", "Ag", "Ag", "Ag", "Ag"], "cell": [[8.2096, 0.0, 0.0], [0.0, 9.178612, 0.0], [-2.086607, -0.99435, 21.018016]], "positions": [[4.08705, 8.26219, 16.641933], [6.139398, 0.912467, 17.249403], [4.087497, 2.692236, 18.283856], [4.086872, -0.022101, 19.255148], [6.135451, 1.79411, 20.106387], [6.16009, -0.963296, 21.058229], [2.066789, 1.842058, 0.973352], [4.110505, 3.689441, 1.812479], [4.118149, 0.969534, 2.769193], [2.064076, 2.763599, 3.819875], [2.064892, -0.04573, 4.329286], [4.09558, 1.890242, 15.325559], [6.155112, 3.694207, 14.016854], [2.048632, 0.92934, 13.399193], [4.103182, 2.702571, 12.378896], [4.098583, 0.004329, 11.39953], [2.052043, 1.813021, 10.521804], [4.104891, 3.616523, 9.642607], [4.094779, 0.920106, 8.658575], [6.158083, 2.692023, 7.644618], [2.053307, -0.067144, 6.977312], [4.103906, 1.741925, 5.71477], [6.139344, 3.678409, 16.642286], [-0.016067, 5.503368, 17.272176], [6.140931, 7.280582, 18.284403], [6.139203, 4.577162, 19.255445], [-0.018604, 6.395582, 20.136586], [-0.01945, 3.611112, 21.040139], [4.088457, 6.490515, 0.978487], [6.170959, 8.27375, 1.813997], [6.169859, 5.558558, 2.774364], [4.137192, 7.345421, 3.812937], [4.112103, 4.583789, 4.412964], [6.150171, 6.478018, 15.326416], [-0.002343, 8.283374, 14.008583], [4.100169, 5.5182, 13.400594], [6.152864, 7.292456, 12.376157], [6.1553, 4.593284, 11.404246], [4.100021, 6.401481, 10.520391], [6.155705, 8.207951, 9.644061], [6.157354, 5.512818, 8.670435], [0.005971, 7.288645, 7.646107], [4.108222, 4.518038, 7.035065], [6.163343, 6.340301, 5.72973], [-0.017263, 8.258716, 16.633113], [2.037058, 0.912501, 17.248447], [-0.017702, 2.696511, 18.278309], [-0.018149, -0.003712, 19.229061], [2.037051, 1.7939, 20.105401], [2.011076, -0.962745, 21.058045], [6.171563, 1.880273, 0.957655], [0.022258, 3.689369, 1.812833], [0.012766, 0.969371, 2.76899], [6.168692, 2.756685, 3.809282], [6.169585, 0.003949, 4.421467], [-0.0117, 1.889204, 15.324899], [2.047669, 3.694266, 14.017544], [6.152506, 0.927163, 13.394796], [-0.003433, 2.700997, 12.378123], [0.002226, 0.004621, 11.396794], [6.155233, 1.8083, 10.517958], [-0.001548, 3.615955, 9.642689], [0.010083, 0.920186, 8.658245], [2.05292, 2.694364, 7.637572], [6.15673, -0.072465, 7.039981], [0.0126, 1.741722, 5.714435], [2.035857, 3.678112, 16.642488], [4.088238, 5.50231, 17.253561], [2.034039, 7.280527, 18.284269], [2.033569, 4.576738, 19.255188], [4.085769, 6.389095, 20.110673], [4.085714, 3.650582, 21.048011], [0.04504, 6.490615, 0.978916], [2.065922, 8.283854, 1.791822], [2.065331, 5.630716, 2.785279], [-0.008645, 7.345115, 3.814352], [0.017219, 4.583333, 4.412896], [2.039462, 6.477152, 15.325644], [4.100695, 8.28419, 14.015529], [-0.003455, 5.51875, 13.393993], [2.051526, 7.294909, 12.370056], [2.050983, 4.592548, 11.405856], [0.001884, 6.402367, 10.520621], [2.052244, 8.214006, 9.617401], [2.052498, 5.504974, 8.670654], [4.100854, 7.287294, 7.646564], [-0.004086, 4.518893, 7.03531], [2.057782, 6.331621, 5.740689]]}, "relaxed_by_dft_angstrom": {"symbols": ["Ag", "Ag", "Ag", "Ag", "Ag", "Ag", "Ag", "Ag", "Ag", "Ag", "Ag", "Ag", "Ag", "Ag", "Ag", "Ag", "Ag", "Ag", "Ag", "Ag", "Ag", "Ag", "Ag", "Ag", "Ag", "Ag", "Ag", "Ag", "Ag", "Ag", "Ag", "Ag", "Ag", "Ag", "Ag", "Ag", "Ag", "Ag", "Ag", "Ag", "Ag", "Ag", "Ag", "Ag", "Ag", "Ag", "Ag", "Ag", "Ag", "Ag", "Ag", "Ag", "Ag", "Ag", "Ag", "Ag", "Ag", "Ag", "Ag", "Ag", "Ag", "Ag", "Ag", "Ag", "Ag", "Ag", "Ag", "Ag", "Ag", "Ag", "Ag", "Ag", "Ag", "Al", "Ag", "Ag", "Ag", "Ag", "Ag", "Ag", "Ag", "Ag", "Ag", "Ag", "Ag", "Ag", "Ag", "Ag"], "cell": [[8.2096, 0.0, 0.0], [0.0, 9.178612, 0.0], [-2.086607, -0.99435, 21.018016]], "positions": [[4.087976, 8.259145, 16.636887], [6.140213, 0.905757, 17.23908], [4.087324, 2.694084, 18.277129], [4.085941, -0.018041, 19.253326], [6.135166, 1.798042, 20.100794], [6.161361, -0.959625, 21.056072], [2.066703, 1.842877, 0.974212], [4.107423, 3.687525, 1.811197], [4.117125, 0.970555, 2.774037], [2.064635, 2.771157, 3.824733], [2.064085, -0.032994, 4.349739], [4.092245, 1.87521, 15.322514], [6.154343, 3.686426, 14.018714], [2.049525, 0.919621, 13.403148], [4.10293, 2.699527, 12.379985], [4.099632, 0.002709, 11.399432], [2.050696, 1.812767, 10.523476], [4.105377, 3.617433, 9.645175], [4.096797, 0.921791, 8.661825], [6.15767, 2.700678, 7.641047], [2.052076, -0.058302, 6.987141], [4.103465, 1.757234, 5.722335], [6.141933, 3.672627, 16.637243], [-0.016529, 5.497159, 17.256639], [6.141837, 7.280667, 18.278398], [6.141374, 4.58099, 19.250566], [-0.018083, 6.398437, 20.134773], [-0.018897, 3.609578, 21.038092], [4.088265, 6.489434, 0.977445], [6.171291, 8.272881, 1.812499], [6.170844, 5.559467, 2.777855], [4.129191, 7.350568, 3.819572], [4.111947, 4.585626, 4.414785], [6.15097, 6.463607, 15.322365], [0.000332, 8.274901, 14.011444], [4.099951, 5.509431, 13.405745], [6.153196, 7.289279, 12.379799], [6.155097, 4.592662, 11.403136], [4.102454, 6.401782, 10.521982], [6.156403, 8.209233, 9.646231], [6.157129, 5.516095, 8.669115], [0.005649, 7.295634, 7.643047], [4.1067, 4.525603, 7.03226], [6.164845, 6.353412, 5.728203], [-0.016927, 8.254743, 16.628792], [2.036428, 0.905187, 17.238491], [-0.017527, 2.696459, 18.272572], [-0.01798, -0.000381, 19.228846], [2.03655, 1.797952, 20.101482], [2.009449, -0.96034, 21.056819], [6.1708, 1.88317, 0.958168], [0.02523, 3.688358, 1.809722], [0.014128, 0.971579, 2.772728], [6.169506, 2.759381, 3.816569], [6.1706, 0.003357, 4.422411], [-0.009231, 1.872102, 15.323447], [2.048766, 3.68534, 14.019336], [6.153053, 0.917824, 13.40648], [-0.003742, 2.698248, 12.380415], [0.001312, 0.003019, 11.397293], [6.156005, 1.808699, 10.522601], [-0.002281, 3.617787, 9.645199], [0.007496, 0.922787, 8.66111], [2.053034, 2.703605, 7.641113], [6.157491, -0.066516, 7.036959], [0.01515, 1.759617, 5.721473], [2.034412, 3.673308, 16.63772], [4.088421, 5.496881, 17.236404], [2.032757, 7.280432, 18.277643], [2.031309, 4.581618, 19.251093], [4.085462, 6.394062, 20.10406], [4.08454, 3.65528, 21.045797], [0.044369, 6.489875, 0.975334], [2.06582, 8.278992, 1.808513], [2.065184, 5.616987, 2.781388], [0.000624, 7.350042, 3.819574], [0.017588, 4.584734, 4.414366], [2.037028, 6.463845, 15.32255], [4.098575, 8.273512, 14.017497], [-0.002672, 5.50931, 13.402777], [2.050735, 7.291401, 12.370321], [2.049613, 4.591779, 11.404842], [-0.001039, 6.402581, 10.522907], [2.051564, 8.213081, 9.623756], [2.051745, 5.507758, 8.672634], [4.099766, 7.295558, 7.641006], [-0.002015, 4.525531, 7.032211], [2.058523, 6.340099, 5.742223]]}}, {"cell": "clean Σ9(221) tilt boundary", "dft_version": "0.2.0", "k_mesh": [4, 4, 2], "energy_eV": -729973.9654584253, "stress_GPa": [[0.9094, 0.0, -0.0], [0.0, -0.1898, 0.0012], [-0.0, 0.0012, -0.1653]], "total_site_moment_bohr_magnetons": 0.0, "start_made_by": "relaxation in the learned potential PET-OMat", "start_angstrom": {"symbols": ["Ag", "Ag", "Ag", "Ag", "Ag", "Ag", "Ag", "Ag", "Ag", "Ag", "Ag", "Ag", "Ag", "Ag", "Ag", "Ag", "Ag", "Ag", "Ag", "Ag", "Ag", "Ag", "Ag", "Ag", "Ag", "Ag", "Ag", "Ag", "Ag", "Ag", "Ag", "Ag", "Ag", "Ag", "Ag", "Ag", "Ag", "Ag", "Ag", "Ag", "Ag", "Ag", "Ag", "Ag", "Ag", "Ag", "Ag", "Ag", "Ag", "Ag", "Ag", "Ag", "Ag", "Ag", "Ag", "Ag", "Ag", "Ag", "Ag", "Ag", "Ag", "Ag", "Ag", "Ag", "Ag", "Ag", "Ag", "Ag", "Ag", "Ag", "Ag", "Ag", "Ag", "Ag", "Ag", "Ag", "Ag", "Ag", "Ag", "Ag", "Ag", "Ag", "Ag", "Ag", "Ag", "Ag", "Ag", "Ag", "Ag", "Ag", "Ag", "Ag", "Ag", "Ag", "Ag", "Ag"], "cell": [[8.707596, 0.0, -0.0], [-0.0, 8.707596, -0.0], [0.0, -0.87076, 22.539511]], "positions": [[0.721107, 5.164327, 16.982692], [2.172373, 0.85327, 18.207372], [0.721107, 3.188183, 18.85959], [2.172373, 5.669962, 19.395938], [0.721107, -0.659623, 20.12996], [2.172373, 1.745143, 20.911504], [0.721107, 4.210205, 21.51801], [2.172373, 6.636723, 22.15543], [0.721107, 1.18628, 0.41057], [2.172373, 3.612797, 1.04799], [0.721107, 6.07786, 1.654497], [2.172373, 8.482626, 2.43604], [0.721107, 2.153041, 3.170062], [2.172373, 4.634819, 3.706411], [0.721107, 6.969732, 4.358628], [2.172373, 2.658675, 5.583309], [2.172373, 7.520952, 16.382705], [0.721107, 1.277627, 15.784224], [2.172373, 3.648886, 15.05628], [0.721107, 6.07953, 14.312937], [2.172373, -0.187838, 13.683051], [0.721107, 2.218915, 13.018023], [2.172373, 4.634779, 12.289835], [0.721107, 7.057175, 11.613167], [2.172373, 0.765828, 10.952833], [0.721107, 3.188224, 10.276165], [2.172373, 5.604088, 9.547977], [0.721107, 8.010841, 8.882949], [2.172373, 1.743473, 8.253064], [0.721107, 4.174116, 7.50972], [2.172373, 6.545376, 6.781776], [0.721107, 0.302051, 6.183296], [3.623639, 5.164327, 16.982692], [5.074905, 0.85327, 18.207372], [3.623639, 3.188183, 18.85959], [5.074905, 5.669962, 19.395938], [3.623639, -0.659623, 20.12996], [5.074905, 1.745143, 20.911504], [3.623639, 4.210205, 21.51801], [5.074905, 6.636723, 22.15543], [3.623639, 1.18628, 0.41057], [5.074905, 3.612797, 1.04799], [3.623639, 6.07786, 1.654497], [5.074905, 8.482626, 2.43604], [3.623639, 2.153041, 3.170062], [5.074905, 4.634819, 3.706411], [3.623639, 6.969732, 4.358628], [5.074905, 2.658675, 5.583309], [5.074905, 7.520952, 16.382705], [3.623639, 1.277627, 15.784224], [5.074905, 3.648886, 15.05628], [3.623639, 6.07953, 14.312937], [5.074905, -0.187838, 13.683051], [3.623639, 2.218915, 13.018023], [5.074905, 4.634779, 12.289835], [3.623639, 7.057175, 11.613167], [5.074905, 0.765828, 10.952833], [3.623639, 3.188224, 10.276165], [5.074905, 5.604088, 9.547977], [3.623639, 8.010841, 8.882949], [5.074905, 1.743473, 8.253064], [3.623639, 4.174116, 7.50972], [5.074905, 6.545376, 6.781776], [3.623639, 0.302051, 6.183296], [6.526171, 5.164327, 16.982692], [7.977437, 0.85327, 18.207372], [6.526171, 3.188183, 18.85959], [7.977437, 5.669962, 19.395938], [6.526171, -0.659623, 20.12996], [7.977437, 1.745143, 20.911504], [6.526171, 4.210205, 21.51801], [7.977437, 6.636723, 22.15543], [6.526171, 1.18628, 0.41057], [7.977437, 3.612797, 1.04799], [6.526171, 6.07786, 1.654497], [7.977437, 8.482626, 2.43604], [6.526171, 2.153041, 3.170062], [7.977437, 4.634819, 3.706411], [6.526171, 6.969732, 4.358628], [7.977437, 2.658675, 5.583309], [7.977437, 7.520952, 16.382705], [6.526171, 1.277627, 15.784224], [7.977437, 3.648886, 15.05628], [6.526171, 6.07953, 14.312937], [7.977437, -0.187838, 13.683051], [6.526171, 2.218915, 13.018023], [7.977437, 4.634779, 12.289835], [6.526171, 7.057175, 11.613167], [7.977437, 0.765828, 10.952833], [6.526171, 3.188224, 10.276165], [7.977437, 5.604088, 9.547977], [6.526171, 8.010841, 8.882949], [7.977437, 1.743473, 8.253064], [6.526171, 4.174116, 7.50972], [7.977437, 6.545376, 6.781776], [6.526171, 0.302051, 6.183296]]}, "relaxed_by_dft_angstrom": {"symbols": ["Ag", "Ag", "Ag", "Ag", "Ag", "Ag", "Ag", "Ag", "Ag", "Ag", "Ag", "Ag", "Ag", "Ag", "Ag", "Ag", "Ag", "Ag", "Ag", "Ag", "Ag", "Ag", "Ag", "Ag", "Ag", "Ag", "Ag", "Ag", "Ag", "Ag", "Ag", "Ag", "Ag", "Ag", "Ag", "Ag", "Ag", "Ag", "Ag", "Ag", "Ag", "Ag", "Ag", "Ag", "Ag", "Ag", "Ag", "Ag", "Ag", "Ag", "Ag", "Ag", "Ag", "Ag", "Ag", "Ag", "Ag", "Ag", "Ag", "Ag", "Ag", "Ag", "Ag", "Ag", "Ag", "Ag", "Ag", "Ag", "Ag", "Ag", "Ag", "Ag", "Ag", "Ag", "Ag", "Ag", "Ag", "Ag", "Ag", "Ag", "Ag", "Ag", "Ag", "Ag", "Ag", "Ag", "Ag", "Ag", "Ag", "Ag", "Ag", "Ag", "Ag", "Ag", "Ag", "Ag"], "cell": [[8.707596, 0.0, 0.0], [0.0, 8.707596, 0.0], [0.0, -0.87076, 22.539511]], "positions": [[0.721107, 5.164327, 16.982692], [2.172373, 0.85327, 18.207372], [0.721107, 3.188183, 18.85959], [2.172373, 5.669962, 19.395938], [0.721107, -0.659623, 20.12996], [2.172373, 1.745143, 20.911504], [0.721107, 4.210205, 21.51801], [2.172373, 6.636723, 22.15543], [0.721107, 1.18628, 0.41057], [2.172373, 3.612797, 1.04799], [0.721107, 6.07786, 1.654497], [2.172373, 8.482626, 2.43604], [0.721107, 2.153041, 3.170062], [2.172373, 4.634819, 3.706411], [0.721107, 6.969732, 4.358628], [2.172373, 2.658675, 5.583309], [2.172373, 7.520952, 16.382705], [0.721107, 1.277627, 15.784224], [2.172373, 3.648886, 15.05628], [0.721107, 6.07953, 14.312937], [2.172373, -0.187838, 13.683051], [0.721107, 2.218915, 13.018023], [2.172373, 4.634779, 12.289835], [0.721107, 7.057175, 11.613167], [2.172373, 0.765828, 10.952833], [0.721107, 3.188224, 10.276165], [2.172373, 5.604088, 9.547977], [0.721107, 8.010841, 8.882949], [2.172373, 1.743473, 8.253064], [0.721107, 4.174116, 7.50972], [2.172373, 6.545376, 6.781776], [0.721107, 0.302051, 6.183296], [3.623639, 5.164327, 16.982692], [5.074905, 0.85327, 18.207372], [3.623639, 3.188183, 18.85959], [5.074905, 5.669962, 19.395938], [3.623639, -0.659623, 20.12996], [5.074905, 1.745143, 20.911504], [3.623639, 4.210205, 21.51801], [5.074905, 6.636723, 22.15543], [3.623639, 1.18628, 0.41057], [5.074905, 3.612797, 1.04799], [3.623639, 6.07786, 1.654497], [5.074905, 8.482626, 2.43604], [3.623639, 2.153041, 3.170062], [5.074905, 4.634819, 3.706411], [3.623639, 6.969732, 4.358628], [5.074905, 2.658675, 5.583309], [5.074905, 7.520952, 16.382705], [3.623639, 1.277627, 15.784224], [5.074905, 3.648886, 15.05628], [3.623639, 6.07953, 14.312937], [5.074905, -0.187838, 13.683051], [3.623639, 2.218915, 13.018023], [5.074905, 4.634779, 12.289835], [3.623639, 7.057175, 11.613167], [5.074905, 0.765828, 10.952833], [3.623639, 3.188224, 10.276165], [5.074905, 5.604088, 9.547977], [3.623639, 8.010841, 8.882949], [5.074905, 1.743473, 8.253064], [3.623639, 4.174116, 7.50972], [5.074905, 6.545376, 6.781776], [3.623639, 0.302051, 6.183296], [6.526171, 5.164327, 16.982692], [7.977437, 0.85327, 18.207372], [6.526171, 3.188183, 18.85959], [7.977437, 5.669962, 19.395938], [6.526171, -0.659623, 20.12996], [7.977437, 1.745143, 20.911504], [6.526171, 4.210205, 21.51801], [7.977437, 6.636723, 22.15543], [6.526171, 1.18628, 0.41057], [7.977437, 3.612797, 1.04799], [6.526171, 6.07786, 1.654497], [7.977437, 8.482626, 2.43604], [6.526171, 2.153041, 3.170062], [7.977437, 4.634819, 3.706411], [6.526171, 6.969732, 4.358628], [7.977437, 2.658675, 5.583309], [7.977437, 7.520952, 16.382705], [6.526171, 1.277627, 15.784224], [7.977437, 3.648886, 15.05628], [6.526171, 6.07953, 14.312937], [7.977437, -0.187838, 13.683051], [6.526171, 2.218915, 13.018023], [7.977437, 4.634779, 12.289835], [6.526171, 7.057175, 11.613167], [7.977437, 0.765828, 10.952833], [6.526171, 3.188224, 10.276165], [7.977437, 5.604088, 9.547977], [6.526171, 8.010841, 8.882949], [7.977437, 1.743473, 8.253064], [6.526171, 4.174116, 7.50972], [7.977437, 6.545376, 6.781776], [6.526171, 0.302051, 6.183296]]}}, {"cell": "Σ9(221) tilt boundary with one Al", "site": "in place of one Ag, 0.1 Å from site 1, with like sites only 2.90 Å apart, 10 neighbours at 2.61–2.91 Å and the next at 4.00", "energy_from_the_grain_eV": -0.01, "k_mesh": [4, 4, 2], "energy_eV": -722910.5628638577, "stress_GPa": [[1.0138, -0.0, -0.0], [-0.0, -0.0796, -0.0249], [-0.0, -0.0249, 0.3019]], "total_site_moment_bohr_magnetons": 0.0, "start_made_by": "relaxation in the learned potential PET-OMat", "start_angstrom": {"symbols": ["Ag", "Ag", "Ag", "Ag", "Ag", "Ag", "Ag", "Ag", "Ag", "Ag", "Ag", "Ag", "Ag", "Ag", "Ag", "Al", "Ag", "Ag", "Ag", "Ag", "Ag", "Ag", "Ag", "Ag", "Ag", "Ag", "Ag", "Ag", "Ag", "Ag", "Ag", "Ag", "Ag", "Ag", "Ag", "Ag", "Ag", "Ag", "Ag", "Ag", "Ag", "Ag", "Ag", "Ag", "Ag", "Ag", "Ag", "Ag", "Ag", "Ag", "Ag", "Ag", "Ag", "Ag", "Ag", "Ag", "Ag", "Ag", "Ag", "Ag", "Ag", "Ag", "Ag", "Ag", "Ag", "Ag", "Ag", "Ag", "Ag", "Ag", "Ag", "Ag", "Ag", "Ag", "Ag", "Ag", "Ag", "Ag", "Ag", "Ag", "Ag", "Ag", "Ag", "Ag", "Ag", "Ag", "Ag", "Ag", "Ag", "Ag", "Ag", "Ag", "Ag", "Ag", "Ag", "Ag"], "cell": [[8.707596, 0.0, 0.0], [0.0, 8.707596, 0.0], [0.0, -0.87076, 22.539511]], "positions": [[0.723512, 5.165922, 16.992169], [2.173317, 0.849475, 18.220686], [0.722847, 3.184785, 18.879234], [2.173317, 5.659632, 19.418674], [0.72366, -0.665914, 20.151336], [2.173317, 1.736596, 20.943148], [0.725204, 4.188952, 21.549913], [2.173317, 6.623143, 22.180347], [0.723759, 1.181284, 0.445039], [2.173317, 3.590399, 1.125533], [0.735429, 6.041261, 1.687011], [2.173317, 8.455093, 2.446649], [0.740881, 2.105676, 3.268113], [2.173317, 4.559945, 3.886629], [0.721251, 6.947871, 4.3634], [2.173317, 2.609779, 5.624128], [2.173317, 7.527027, 16.377386], [0.722801, 1.286048, 15.786898], [2.173317, 3.660475, 15.049265], [0.72279, 6.090226, 14.309031], [2.173317, -0.171337, 13.671959], [0.722958, 2.236409, 13.007293], [2.173317, 4.653458, 12.273746], [0.722978, 7.078969, 11.601102], [2.173317, 0.795019, 10.927317], [0.725029, 3.213408, 10.24852], [2.173317, 5.630274, 9.528453], [0.722076, 8.046868, 8.862775], [2.173317, 1.776111, 8.199375], [0.751773, 4.205469, 7.432166], [2.173317, 6.608287, 6.782598], [0.737188, 0.357661, 6.103853], [3.623122, 5.165922, 16.992169], [5.074383, 0.846483, 18.216585], [3.623787, 3.184785, 18.879234], [5.074165, 5.658685, 19.413737], [3.622974, -0.665914, 20.151336], [5.075751, 1.731559, 20.926766], [3.62143, 4.188952, 21.549913], [5.07046, 6.620118, 22.174562], [3.622875, 1.181284, 0.445039], [5.072866, 3.583985, 1.074349], [3.611206, 6.041261, 1.687011], [5.072035, 8.467249, 2.446772], [3.605753, 2.105676, 3.268113], [5.083575, 4.628758, 3.7061], [3.625383, 6.947871, 4.3634], [5.077376, 2.691416, 5.598724], [5.075416, 7.524806, 16.376615], [3.623833, 1.286048, 15.786898], [5.075236, 3.660627, 15.052592], [3.623844, 6.090226, 14.309031], [5.07524, -0.172942, 13.676632], [3.623676, 2.236409, 13.007293], [5.072947, 4.652641, 12.277508], [3.623656, 7.078969, 11.601102], [5.074811, 0.788356, 10.944129], [3.621606, 3.213408, 10.24852], [5.0651, 5.623587, 9.528437], [3.624558, 8.046868, 8.862775], [5.079482, 1.766338, 8.246809], [3.594861, 4.205469, 7.432166], [5.073043, 6.588536, 6.786603], [3.609446, 0.357661, 6.103853], [6.527115, 5.168125, 16.990841], [7.979847, 0.846483, 18.216585], [6.527115, 3.182871, 18.869513], [7.980066, 5.658685, 19.413737], [6.527115, -0.672478, 20.143893], [7.97848, 1.731559, 20.926766], [6.527115, 4.190825, 21.535542], [7.98377, 6.620118, 22.174562], [6.527115, 1.167601, 0.423406], [7.981365, 3.583985, 1.074349], [6.527115, 6.06441, 1.661113], [7.982195, 8.467249, 2.446772], [6.527115, 2.127723, 3.190367], [7.970655, 4.628758, 3.7061], [6.527115, 6.967215, 4.365478], [7.976854, 2.691416, 5.598724], [7.978814, 7.524806, 16.376615], [6.527115, 1.286145, 15.788671], [7.978994, 3.660627, 15.052592], [6.527115, 6.088307, 14.307902], [7.97899, -0.172942, 13.676632], [6.527115, 2.235937, 13.014086], [7.981283, 4.652641, 12.277508], [6.527115, 7.073271, 11.602545], [7.979419, 0.788356, 10.944129], [6.527115, 3.214105, 10.269709], [7.989131, 5.623587, 9.528437], [6.527115, 8.034999, 8.877223], [7.974748, 1.766338, 8.246809], [6.527115, 4.211614, 7.50851], [7.981187, 6.588536, 6.786603], [6.527115, 0.323948, 6.162551]]}, "relaxed_by_dft_angstrom": {"symbols": ["Ag", "Ag", "Ag", "Ag", "Ag", "Ag", "Ag", "Ag", "Ag", "Ag", "Ag", "Ag", "Ag", "Ag", "Ag", "Al", "Ag", "Ag", "Ag", "Ag", "Ag", "Ag", "Ag", "Ag", "Ag", "Ag", "Ag", "Ag", "Ag", "Ag", "Ag", "Ag", "Ag", "Ag", "Ag", "Ag", "Ag", "Ag", "Ag", "Ag", "Ag", "Ag", "Ag", "Ag", "Ag", "Ag", "Ag", "Ag", "Ag", "Ag", "Ag", "Ag", "Ag", "Ag", "Ag", "Ag", "Ag", "Ag", "Ag", "Ag", "Ag", "Ag", "Ag", "Ag", "Ag", "Ag", "Ag", "Ag", "Ag", "Ag", "Ag", "Ag", "Ag", "Ag", "Ag", "Ag", "Ag", "Ag", "Ag", "Ag", "Ag", "Ag", "Ag", "Ag", "Ag", "Ag", "Ag", "Ag", "Ag", "Ag", "Ag", "Ag", "Ag", "Ag", "Ag", "Ag"], "cell": [[8.707596, 0.0, 0.0], [0.0, 8.707596, 0.0], [0.0, -0.87076, 22.539511]], "positions": [[0.723512, 5.165922, 16.992169], [2.173317, 0.849475, 18.220686], [0.722847, 3.184785, 18.879234], [2.173317, 5.659632, 19.418674], [0.72366, -0.665914, 20.151336], [2.173317, 1.736596, 20.943148], [0.725204, 4.188952, 21.549913], [2.173317, 6.623143, 22.180347], [0.723759, 1.181284, 0.445039], [2.173317, 3.590399, 1.125533], [0.735429, 6.041261, 1.687011], [2.173317, 8.455093, 2.446649], [0.740881, 2.105676, 3.268113], [2.173317, 4.559945, 3.886629], [0.721251, 6.947871, 4.3634], [2.173317, 2.609779, 5.624128], [2.173317, 7.527027, 16.377386], [0.722801, 1.286048, 15.786898], [2.173317, 3.660475, 15.049265], [0.72279, 6.090226, 14.309031], [2.173317, -0.171337, 13.671959], [0.722958, 2.236409, 13.007293], [2.173317, 4.653458, 12.273746], [0.722978, 7.078969, 11.601102], [2.173317, 0.795019, 10.927317], [0.725029, 3.213408, 10.24852], [2.173317, 5.630274, 9.528453], [0.722076, 8.046868, 8.862775], [2.173317, 1.776111, 8.199375], [0.751773, 4.205469, 7.432166], [2.173317, 6.608287, 6.782598], [0.737188, 0.357661, 6.103853], [3.623122, 5.165922, 16.992169], [5.074383, 0.846483, 18.216585], [3.623787, 3.184785, 18.879234], [5.074165, 5.658685, 19.413737], [3.622974, -0.665914, 20.151336], [5.075751, 1.731559, 20.926766], [3.62143, 4.188952, 21.549913], [5.07046, 6.620118, 22.174562], [3.622875, 1.181284, 0.445039], [5.072866, 3.583985, 1.074349], [3.611206, 6.041261, 1.687011], [5.072035, 8.467249, 2.446772], [3.605753, 2.105676, 3.268113], [5.083575, 4.628758, 3.7061], [3.625383, 6.947871, 4.3634], [5.077376, 2.691416, 5.598724], [5.075416, 7.524806, 16.376615], [3.623833, 1.286048, 15.786898], [5.075236, 3.660627, 15.052592], [3.623844, 6.090226, 14.309031], [5.07524, -0.172942, 13.676632], [3.623676, 2.236409, 13.007293], [5.072947, 4.652641, 12.277508], [3.623656, 7.078969, 11.601102], [5.074811, 0.788356, 10.944129], [3.621606, 3.213408, 10.24852], [5.0651, 5.623587, 9.528437], [3.624558, 8.046868, 8.862775], [5.079482, 1.766338, 8.246809], [3.594861, 4.205469, 7.432166], [5.073043, 6.588536, 6.786603], [3.609446, 0.357661, 6.103853], [6.527115, 5.168125, 16.990841], [7.979847, 0.846483, 18.216585], [6.527115, 3.182871, 18.869513], [7.980066, 5.658685, 19.413737], [6.527115, -0.672478, 20.143893], [7.97848, 1.731559, 20.926766], [6.527115, 4.190825, 21.535542], [7.98377, 6.620118, 22.174562], [6.527115, 1.167601, 0.423406], [7.981365, 3.583985, 1.074349], [6.527115, 6.06441, 1.661113], [7.982195, 8.467249, 2.446772], [6.527115, 2.127723, 3.190367], [7.970655, 4.628758, 3.7061], [6.527115, 6.967215, 4.365478], [7.976854, 2.691416, 5.598724], [7.978814, 7.524806, 16.376615], [6.527115, 1.286145, 15.788671], [7.978994, 3.660627, 15.052592], [6.527115, 6.088307, 14.307902], [7.97899, -0.172942, 13.676632], [6.527115, 2.235937, 13.014086], [7.981283, 4.652641, 12.277508], [6.527115, 7.073271, 11.602545], [7.979419, 0.788356, 10.944129], [6.527115, 3.214105, 10.269709], [7.989131, 5.623587, 9.528437], [6.527115, 8.034999, 8.877223], [7.974748, 1.766338, 8.246809], [6.527115, 4.211614, 7.50851], [7.981187, 6.588536, 6.786603], [6.527115, 0.323948, 6.162551]]}}, {"cell": "Σ9(221) tilt boundary with one Al", "site": "in place of one Ag, 0.1 Å from site 2, with like sites only 2.90 Å apart, 10 neighbours at 2.63–2.90 Å and the next at 3.80", "energy_from_the_grain_eV": 0.097, "k_mesh": [4, 4, 2], "energy_eV": -722910.4631875039, "stress_GPa": [[1.0367, -0.0, -0.0], [-0.0, -0.005, -0.0883], [-0.0, -0.0883, 0.1215]], "total_site_moment_bohr_magnetons": 0.0, "start_made_by": "relaxation in the learned potential PET-OMat", "start_angstrom": {"symbols": ["Ag", "Ag", "Ag", "Ag", "Ag", "Ag", "Ag", "Ag", "Ag", "Ag", "Ag", "Ag", "Ag", "Ag", "Ag", "Ag", "Ag", "Ag", "Ag", "Ag", "Ag", "Ag", "Ag", "Ag", "Ag", "Ag", "Ag", "Ag", "Ag", "Ag", "Ag", "Ag", "Ag", "Ag", "Ag", "Ag", "Ag", "Ag", "Ag", "Ag", "Ag", "Ag", "Ag", "Ag", "Ag", "Ag", "Ag", "Ag", "Ag", "Ag", "Ag", "Ag", "Ag", "Ag", "Ag", "Ag", "Ag", "Ag", "Ag", "Ag", "Ag", "Ag", "Ag", "Ag", "Ag", "Ag", "Al", "Ag", "Ag", "Ag", "Ag", "Ag", "Ag", "Ag", "Ag", "Ag", "Ag", "Ag", "Ag", "Ag", "Ag", "Ag", "Ag", "Ag", "Ag", "Ag", "Ag", "Ag", "Ag", "Ag", "Ag", "Ag", "Ag", "Ag", "Ag", "Ag"], "cell": [[8.707596, 0.0, 0.0], [0.0, 8.707596, 0.0], [0.0, -0.87076, 22.539511]], "positions": [[0.73113, 5.135503, 16.962779], [2.173317, 0.927159, 18.187944], [0.705019, 3.240665, 18.892152], [2.173317, 5.71762, 19.375247], [0.709177, -0.618112, 20.071512], [2.173317, 1.769422, 20.907545], [0.730524, 4.25308, 21.534148], [2.173317, 6.688073, 22.124715], [0.719479, 1.220104, 0.39255], [2.173317, 3.63924, 1.049568], [0.722661, 6.113409, 1.650163], [2.173317, 8.513454, 2.418048], [0.722525, 2.177441, 3.166965], [2.173317, 4.659801, 3.710684], [0.721976, 7.001689, 4.350604], [2.173317, 2.667745, 5.583603], [2.173317, 7.510614, 16.43961], [0.720752, 1.222875, 15.76267], [2.173317, 3.607001, 15.047588], [0.719017, 6.067823, 14.339246], [2.173317, -0.225887, 13.688913], [0.720681, 2.17972, 13.010523], [2.173317, 4.614377, 12.308063], [0.72133, 7.031978, 11.624538], [2.173317, 0.73954, 10.95099], [0.720943, 3.174312, 10.289392], [2.173317, 5.590146, 9.557045], [0.722008, 7.994281, 8.884983], [2.173317, 1.740132, 8.260538], [0.721394, 4.170207, 7.520201], [2.173317, 6.539193, 6.773784], [0.722289, 0.308821, 6.196606], [3.615505, 5.135503, 16.962779], [5.109578, 1.000139, 18.180312], [3.641615, 3.240665, 18.892152], [5.082735, 5.683708, 19.381073], [3.637457, -0.618112, 20.071512], [5.081614, 1.786723, 20.908301], [3.616111, 4.25308, 21.534148], [5.075804, 6.681492, 22.130006], [3.627155, 1.220104, 0.39255], [5.075403, 3.642124, 1.056363], [3.623973, 6.113409, 1.650163], [5.075437, 8.513212, 2.419514], [3.624109, 2.177441, 3.166965], [5.076602, 4.660076, 3.712854], [3.624658, 7.001689, 4.350604], [5.075787, 2.666636, 5.58514], [5.096864, 7.482999, 16.514243], [3.625882, 1.222875, 15.76267], [5.067507, 3.603127, 15.042432], [3.627617, 6.067823, 14.339246], [5.077692, -0.239662, 13.709196], [3.625953, 2.17972, 13.010523], [5.078702, 4.617879, 12.313434], [3.625304, 7.031978, 11.624538], [5.076219, 0.734542, 10.95682], [3.625691, 3.174312, 10.289392], [5.077228, 5.591055, 9.561164], [3.624626, 7.994281, 8.884983], [5.075733, 1.738266, 8.263277], [3.62524, 4.170207, 7.520201], [5.075995, 6.539818, 6.776297], [3.624346, 0.308821, 6.196606], [6.527115, 4.965259, 17.049937], [7.944652, 1.000139, 18.180312], [6.527115, 3.220053, 19.020429], [7.971495, 5.683708, 19.381073], [6.527115, -0.633311, 20.072822], [7.972616, 1.786723, 20.908301], [6.527115, 4.245245, 21.522197], [7.978426, 6.681492, 22.130006], [6.527115, 1.218432, 0.396494], [7.978827, 3.642124, 1.056363], [6.527115, 6.114368, 1.650561], [7.978793, 8.513212, 2.419514], [6.527115, 2.175566, 3.170254], [7.977629, 4.660076, 3.712854], [6.527115, 7.003802, 4.35247], [7.978443, 2.666636, 5.58514], [7.957366, 7.482999, 16.514243], [6.527115, 1.223342, 15.741776], [7.986723, 3.603127, 15.042432], [6.527115, 6.045159, 14.400309], [7.976538, -0.239662, 13.709196], [6.527115, 2.178543, 13.007216], [7.975528, 4.617879, 12.313434], [6.527115, 7.027445, 11.644999], [7.978012, 0.734542, 10.95682], [6.527115, 3.173155, 10.290154], [7.977002, 5.591055, 9.561164], [6.527115, 7.992941, 8.89136], [7.978497, 1.738266, 8.263277], [6.527115, 4.169676, 7.521729], [7.978235, 6.539818, 6.776297], [6.527115, 0.309018, 6.201271]]}, "relaxed_by_dft_angstrom": {"symbols": ["Ag", "Ag", "Ag", "Ag", "Ag", "Ag", "Ag", "Ag", "Ag", "Ag", "Ag", "Ag", "Ag", "Ag", "Ag", "Ag", "Ag", "Ag", "Ag", "Ag", "Ag", "Ag", "Ag", "Ag", "Ag", "Ag", "Ag", "Ag", "Ag", "Ag", "Ag", "Ag", "Ag", "Ag", "Ag", "Ag", "Ag", "Ag", "Ag", "Ag", "Ag", "Ag", "Ag", "Ag", "Ag", "Ag", "Ag", "Ag", "Ag", "Ag", "Ag", "Ag", "Ag", "Ag", "Ag", "Ag", "Ag", "Ag", "Ag", "Ag", "Ag", "Ag", "Ag", "Ag", "Ag", "Ag", "Al", "Ag", "Ag", "Ag", "Ag", "Ag", "Ag", "Ag", "Ag", "Ag", "Ag", "Ag", "Ag", "Ag", "Ag", "Ag", "Ag", "Ag", "Ag", "Ag", "Ag", "Ag", "Ag", "Ag", "Ag", "Ag", "Ag", "Ag", "Ag", "Ag"], "cell": [[8.707596, 0.0, 0.0], [0.0, 8.707596, 0.0], [0.0, -0.87076, 22.539511]], "positions": [[0.730456, 5.135471, 16.96782], [2.173317, 0.923151, 18.190101], [0.708136, 3.239861, 18.890146], [2.173317, 5.733655, 19.375395], [0.709833, -0.617271, 20.079886], [2.173317, 1.773351, 20.912098], [0.731969, 4.256402, 21.53456], [2.173317, 6.687864, 22.137371], [0.717769, 1.220167, 0.392522], [2.173317, 3.641813, 1.057681], [0.722378, 6.110787, 1.656825], [2.173317, 8.519359, 2.428537], [0.722368, 2.170985, 3.171259], [2.173317, 4.658157, 3.724739], [0.722366, 7.000753, 4.34818], [2.173317, 2.664412, 5.583895], [2.173317, 7.507334, 16.449557], [0.721743, 1.219545, 15.762324], [2.173317, 3.597992, 15.064557], [0.720723, 6.065868, 14.34084], [2.173317, -0.228007, 13.68911], [0.720839, 2.183593, 13.011169], [2.173317, 4.611281, 12.312422], [0.721273, 7.031714, 11.622445], [2.173317, 0.74118, 10.950086], [0.720962, 3.175129, 10.281133], [2.173317, 5.589361, 9.556517], [0.722477, 7.993222, 8.878473], [2.173317, 1.73481, 8.25469], [0.7226, 4.174771, 7.509742], [2.173317, 6.534751, 6.766545], [0.722327, 0.305878, 6.182938], [3.616178, 5.135471, 16.96782], [5.104843, 0.982045, 18.185057], [3.638498, 3.239861, 18.890146], [5.079692, 5.699042, 19.382752], [3.636801, -0.617271, 20.079886], [5.083236, 1.794381, 20.906053], [3.614665, 4.256402, 21.53456], [5.07619, 6.678576, 22.140767], [3.628865, 1.220167, 0.392522], [5.075147, 3.642804, 1.061842], [3.624256, 6.110787, 1.656825], [5.07631, 8.518125, 2.431562], [3.624266, 2.170985, 3.171259], [5.076054, 4.65809, 3.725582], [3.624268, 7.000753, 4.34818], [5.074719, 2.665277, 5.585698], [5.093736, 7.485985, 16.505951], [3.624891, 1.219545, 15.762324], [5.070155, 3.60199, 15.057975], [3.625911, 6.065868, 14.34084], [5.076031, -0.238812, 13.706958], [3.625795, 2.183593, 13.011169], [5.077625, 4.615523, 12.316544], [3.625361, 7.031714, 11.622445], [5.076015, 0.73633, 10.954569], [3.625672, 3.175129, 10.281133], [5.076385, 5.589451, 9.55832], [3.624157, 7.993222, 8.878473], [5.075944, 1.734785, 8.257058], [3.624034, 4.174771, 7.509742], [5.075147, 6.534821, 6.769249], [3.624307, 0.305878, 6.182938], [6.527115, 5.005806, 17.045423], [7.949387, 0.982045, 18.185057], [6.527115, 3.218665, 18.976199], [7.974538, 5.699042, 19.382752], [6.527115, -0.636016, 20.083331], [7.970994, 1.794381, 20.906053], [6.527115, 4.244509, 21.508976], [7.97804, 6.678576, 22.140767], [6.527115, 1.219168, 0.394483], [7.979083, 3.642804, 1.061842], [6.527115, 6.108445, 1.65157], [7.97792, 8.518125, 2.431562], [6.527115, 2.169268, 3.174726], [7.978176, 4.65809, 3.725582], [6.527115, 7.00025, 4.350317], [7.979511, 2.665277, 5.585698], [7.960494, 7.485985, 16.505951], [6.527115, 1.220723, 15.742431], [7.984076, 3.60199, 15.057975], [6.527115, 6.049726, 14.392327], [7.978199, -0.238812, 13.706958], [6.527115, 2.1826, 13.008429], [7.976605, 4.615523, 12.316544], [6.527115, 7.027047, 11.640535], [7.978215, 0.73633, 10.954569], [6.527115, 3.175069, 10.282257], [7.977845, 5.589451, 9.55832], [6.527115, 7.991197, 8.884055], [7.978286, 1.734785, 8.257058], [6.527115, 4.174277, 7.509154], [7.979083, 6.534821, 6.769249], [6.527115, 0.306407, 6.186869]]}}, {"cell": "Σ9(221) tilt boundary with one Al", "site": "in place of one Ag, 0.0 Å from site 7, with like sites only 2.90 Å apart, 11 neighbours at 2.80–2.90 Å and the next at 4.07", "energy_from_the_grain_eV": 0.118, "k_mesh": [4, 4, 2], "energy_eV": -722910.4404394588, "stress_GPa": [[1.0225, -0.0, -0.0], [-0.0, -0.0482, 0.0568], [-0.0, 0.0568, 0.1554]], "total_site_moment_bohr_magnetons": 0.0, "start_made_by": "relaxation in the learned potential PET-OMat", "start_angstrom": {"symbols": ["Ag", "Ag", "Ag", "Ag", "Ag", "Ag", "Ag", "Ag", "Ag", "Ag", "Ag", "Ag", "Ag", "Ag", "Ag", "Ag", "Ag", "Ag", "Ag", "Ag", "Ag", "Ag", "Ag", "Ag", "Ag", "Ag", "Ag", "Ag", "Ag", "Al", "Ag", "Ag", "Ag", "Ag", "Ag", "Ag", "Ag", "Ag", "Ag", "Ag", "Ag", "Ag", "Ag", "Ag", "Ag", "Ag", "Ag", "Ag", "Ag", "Ag", "Ag", "Ag", "Ag", "Ag", "Ag", "Ag", "Ag", "Ag", "Ag", "Ag", "Ag", "Ag", "Ag", "Ag", "Ag", "Ag", "Ag", "Ag", "Ag", "Ag", "Ag", "Ag", "Ag", "Ag", "Ag", "Ag", "Ag", "Ag", "Ag", "Ag", "Ag", "Ag", "Ag", "Ag", "Ag", "Ag", "Ag", "Ag", "Ag", "Ag", "Ag", "Ag", "Ag", "Ag", "Ag", "Ag"], "cell": [[8.707596, 0.0, 0.0], [0.0, 8.707596, 0.0], [0.0, -0.87076, 22.539511]], "positions": [[0.722051, 5.162484, 16.983066], [2.174188, 0.862321, 18.208296], [0.722051, 3.194267, 18.868701], [2.173634, 5.67794, 19.397821], [0.722051, -0.651119, 20.131943], [2.173386, 1.749909, 20.920112], [0.722051, 4.21664, 21.52212], [2.175139, 6.648231, 22.157469], [0.722051, 1.195777, 0.422112], [2.173776, 3.616413, 1.058093], [0.722051, 6.089875, 1.646936], [2.175136, 8.495408, 2.440822], [0.722051, 2.155024, 3.204971], [2.175062, 4.647457, 3.695989], [0.722051, 6.981409, 4.342298], [2.139438, 2.746359, 5.640016], [2.17331, 7.522159, 16.38616], [0.722051, 1.277107, 15.78207], [2.173095, 3.648818, 15.052489], [0.722051, 6.080688, 14.313765], [2.172573, -0.18988, 13.679418], [0.722051, 2.217872, 13.009716], [2.173074, 4.634977, 12.289316], [0.722051, 7.054763, 11.60741], [2.172677, 0.760019, 10.946543], [0.722051, 3.194557, 10.261534], [2.160498, 5.596377, 9.534464], [0.722051, 8.016093, 8.86475], [2.164747, 1.756007, 8.255126], [0.722051, 4.16214, 7.595761], [2.146264, 6.466864, 6.761196], [0.722051, 0.30444, 6.163108], [3.624835, 5.162398, 16.984431], [5.075849, 0.863679, 18.208873], [3.6248, 3.195477, 18.873357], [5.075849, 5.677732, 19.401023], [3.625611, -0.649515, 20.134068], [5.075849, 1.752266, 20.924692], [3.625521, 4.217617, 21.529463], [5.075849, 6.649795, 22.16311], [3.625486, 1.198624, 0.42632], [5.075849, 3.617615, 1.07225], [3.627594, 6.089561, 1.661337], [5.075849, 8.49917, 2.450731], [3.616201, 2.15528, 3.21582], [5.075849, 4.640819, 3.727005], [3.624422, 6.980464, 4.365701], [5.075849, 2.67288, 5.609969], [5.075849, 7.522389, 16.387032], [3.624283, 1.275561, 15.781286], [5.075849, 3.64781, 15.054307], [3.624064, 6.081456, 14.314779], [5.075849, -0.191266, 13.680287], [3.624247, 2.214509, 13.015743], [5.075849, 4.63833, 12.295177], [3.620704, 7.053483, 11.605465], [5.075849, 0.751134, 10.946219], [3.632802, 3.181977, 10.289597], [5.075849, 5.6105, 9.554941], [3.615321, 8.005192, 8.86423], [5.075849, 1.731364, 8.256896], [3.617387, 4.175996, 7.540129], [5.075849, 6.552005, 6.782827], [3.603676, 0.317514, 6.17554], [6.526863, 5.162398, 16.984431], [7.97751, 0.862321, 18.208296], [6.526898, 3.195477, 18.873357], [7.978065, 5.67794, 19.397821], [6.526087, -0.649515, 20.134068], [7.978312, 1.749909, 20.920112], [6.526177, 4.217617, 21.529463], [7.976559, 6.648231, 22.157469], [6.526212, 1.198624, 0.42632], [7.977922, 3.616413, 1.058093], [6.524104, 6.089561, 1.661337], [7.976562, 8.495408, 2.440822], [6.535497, 2.15528, 3.21582], [7.976637, 4.647457, 3.695989], [6.527276, 6.980464, 4.365701], [8.01226, 2.746359, 5.640016], [7.978388, 7.522159, 16.38616], [6.527416, 1.275561, 15.781286], [7.978604, 3.648818, 15.052489], [6.527634, 6.081456, 14.314779], [7.979125, -0.18988, 13.679418], [6.527451, 2.214509, 13.015743], [7.978624, 4.634977, 12.289316], [6.530994, 7.053483, 11.605465], [7.979021, 0.760019, 10.946543], [6.518896, 3.181977, 10.289597], [7.9912, 5.596377, 9.534464], [6.536378, 8.005192, 8.86423], [7.986952, 1.756007, 8.255126], [6.534312, 4.175996, 7.540129], [8.005434, 6.466864, 6.761196], [6.548023, 0.317514, 6.17554]]}, "relaxed_by_dft_angstrom": {"symbols": ["Ag", "Ag", "Ag", "Ag", "Ag", "Ag", "Ag", "Ag", "Ag", "Ag", "Ag", "Ag", "Ag", "Ag", "Ag", "Ag", "Ag", "Ag", "Ag", "Ag", "Ag", "Ag", "Ag", "Ag", "Ag", "Ag", "Ag", "Ag", "Ag", "Al", "Ag", "Ag", "Ag", "Ag", "Ag", "Ag", "Ag", "Ag", "Ag", "Ag", "Ag", "Ag", "Ag", "Ag", "Ag", "Ag", "Ag", "Ag", "Ag", "Ag", "Ag", "Ag", "Ag", "Ag", "Ag", "Ag", "Ag", "Ag", "Ag", "Ag", "Ag", "Ag", "Ag", "Ag", "Ag", "Ag", "Ag", "Ag", "Ag", "Ag", "Ag", "Ag", "Ag", "Ag", "Ag", "Ag", "Ag", "Ag", "Ag", "Ag", "Ag", "Ag", "Ag", "Ag", "Ag", "Ag", "Ag", "Ag", "Ag", "Ag", "Ag", "Ag", "Ag", "Ag", "Ag", "Ag"], "cell": [[8.707596, 0.0, 0.0], [0.0, 8.707596, 0.0], [0.0, -0.87076, 22.539511]], "positions": [[0.722051, 5.163184, 16.982458], [2.174315, 0.863455, 18.212251], [0.722051, 3.197098, 18.856572], [2.173738, 5.68881, 19.392452], [0.722051, -0.655541, 20.126875], [2.173843, 1.754425, 20.914742], [0.722051, 4.219022, 21.515167], [2.175174, 6.645225, 22.162823], [0.722051, 1.193889, 0.412108], [2.174375, 3.614659, 1.061943], [0.722051, 6.084146, 1.653075], [2.175814, 8.497917, 2.444063], [0.722051, 2.146568, 3.199601], [2.176587, 4.644341, 3.708756], [0.722051, 6.982654, 4.343007], [2.144224, 2.723429, 5.631089], [2.173542, 7.522638, 16.402296], [0.722051, 1.276122, 15.786309], [2.172847, 3.642069, 15.063267], [0.722051, 6.083063, 14.318759], [2.172312, -0.188839, 13.686472], [0.722051, 2.220375, 13.007826], [2.172205, 4.634051, 12.293918], [0.722051, 7.056245, 11.607273], [2.172907, 0.765915, 10.948677], [0.722051, 3.199508, 10.253589], [2.159875, 5.59614, 9.535249], [0.722051, 8.02235, 8.866616], [2.16532, 1.754682, 8.254673], [0.722051, 4.167103, 7.561152], [2.15018, 6.478175, 6.765891], [0.722051, 0.298713, 6.160563], [3.624915, 5.163207, 16.982596], [5.075849, 0.863475, 18.212074], [3.625232, 3.198948, 18.86148], [5.075849, 5.689827, 19.393831], [3.625476, -0.654277, 20.129455], [5.075849, 1.756139, 20.919801], [3.62593, 4.219418, 21.523018], [5.075849, 6.647664, 22.166647], [3.62531, 1.197178, 0.417397], [5.075849, 3.614733, 1.077371], [3.628159, 6.085599, 1.665495], [5.075849, 8.502175, 2.452918], [3.617943, 2.146096, 3.214647], [5.075849, 4.640628, 3.738458], [3.624074, 6.98127, 4.363517], [5.075849, 2.665194, 5.608399], [5.075849, 7.522801, 16.400856], [3.62417, 1.274956, 15.785577], [5.075849, 3.641059, 15.065819], [3.623364, 6.083603, 14.318372], [5.075849, -0.190929, 13.685913], [3.624033, 2.217506, 13.015047], [5.075849, 4.638353, 12.302025], [3.620122, 7.055103, 11.606158], [5.075849, 0.757179, 10.948149], [3.633731, 3.187962, 10.28572], [5.075849, 5.6103, 9.553874], [3.615795, 8.009464, 8.865687], [5.075849, 1.733561, 8.256832], [3.613603, 4.178135, 7.525887], [5.075849, 6.546946, 6.780814], [3.605737, 0.31103, 6.172415], [6.526783, 5.163207, 16.982596], [7.977383, 0.863455, 18.212251], [6.526467, 3.198948, 18.86148], [7.97796, 5.68881, 19.392452], [6.526222, -0.654277, 20.129455], [7.977855, 1.754425, 20.914742], [6.525768, 4.219418, 21.523018], [7.976524, 6.645225, 22.162823], [6.526388, 1.197178, 0.417397], [7.977323, 3.614659, 1.061943], [6.523539, 6.085599, 1.665495], [7.975884, 8.497917, 2.444063], [6.533755, 2.146096, 3.214647], [7.975112, 4.644341, 3.708756], [6.527624, 6.98127, 4.363517], [8.007474, 2.723429, 5.631089], [7.978156, 7.522638, 16.402296], [6.527528, 1.274956, 15.785577], [7.978852, 3.642069, 15.063267], [6.528334, 6.083603, 14.318372], [7.979387, -0.188839, 13.686472], [6.527665, 2.217506, 13.015047], [7.979493, 4.634051, 12.293918], [6.531577, 7.055103, 11.606158], [7.978792, 0.765915, 10.948677], [6.517967, 3.187962, 10.28572], [7.991823, 5.59614, 9.535249], [6.535904, 8.009464, 8.865687], [7.986378, 1.754682, 8.254673], [6.538095, 4.178135, 7.525887], [8.001519, 6.478175, 6.765891], [6.545961, 0.31103, 6.172415]]}}, {"cell": "Σ9(221) tilt boundary with one Al", "site": "interstitial, with like sites only 2.89 Å apart, 8 neighbours at 2.45–2.65 Å and the next at 3.58", "energy_from_the_grain_eV": 0.308, "k_mesh": [4, 4, 2], "energy_eV": -730514.1420637118, "stress_GPa": [[0.3428, -0.0, -0.0], [-0.0, -1.018, 0.0415], [-0.0, 0.0415, -1.2268]], "total_site_moment_bohr_magnetons": 0.0, "start_made_by": "relaxation in the learned potential PET-OMat", "start_angstrom": {"symbols": ["Ag", "Ag", "Ag", "Ag", "Ag", "Ag", "Ag", "Ag", "Ag", "Ag", "Ag", "Ag", "Ag", "Ag", "Ag", "Ag", "Ag", "Ag", "Ag", "Ag", "Ag", "Ag", "Ag", "Ag", "Ag", "Ag", "Ag", "Ag", "Ag", "Ag", "Ag", "Ag", "Ag", "Ag", "Ag", "Ag", "Ag", "Ag", "Ag", "Ag", "Ag", "Ag", "Ag", "Ag", "Ag", "Ag", "Ag", "Ag", "Ag", "Ag", "Ag", "Ag", "Ag", "Ag", "Ag", "Ag", "Ag", "Ag", "Ag", "Ag", "Ag", "Ag", "Ag", "Ag", "Ag", "Ag", "Ag", "Ag", "Ag", "Ag", "Ag", "Ag", "Ag", "Ag", "Ag", "Ag", "Ag", "Ag", "Ag", "Ag", "Ag", "Ag", "Ag", "Ag", "Ag", "Ag", "Ag", "Ag", "Ag", "Ag", "Ag", "Ag", "Ag", "Ag", "Ag", "Ag", "Al"], "cell": [[8.707596, 0.0, 0.0], [0.0, 8.707596, 0.0], [0.0, -0.87076, 22.539511]], "positions": [[0.748597, 5.152209, 16.980941], [2.160132, 0.881668, 18.211876], [0.792284, 3.230841, 19.051056], [2.185142, 5.715031, 19.417388], [0.737601, -0.657162, 20.196714], [2.185976, 1.735283, 20.976359], [0.722559, 4.245085, 21.615711], [2.184735, 6.649818, 22.193353], [0.725359, 1.190981, 0.464203], [2.176384, 3.620649, 1.090103], [0.722685, 6.097574, 1.704636], [2.175956, 8.489711, 2.47559], [0.724471, 2.158537, 3.200245], [2.172877, 4.6396, 3.736511], [0.726026, 6.97308, 4.378721], [2.17874, 2.660449, 5.59541], [2.178266, 7.510102, 16.408696], [0.732231, 1.210436, 15.70066], [2.1618, 3.622463, 15.047067], [0.741996, 6.124332, 14.281934], [2.187447, -0.201682, 13.66231], [0.741668, 2.190096, 12.923625], [2.165183, 4.629079, 12.289827], [0.733426, 7.069715, 11.571192], [2.18754, 0.752903, 10.923977], [0.728816, 3.18854, 10.231621], [2.172501, 5.599114, 9.543753], [0.727677, 8.014312, 8.85407], [2.179516, 1.741304, 8.246102], [0.724549, 4.179286, 7.490504], [2.174762, 6.543634, 6.785292], [0.724144, 0.311464, 6.172903], [3.624113, 5.14559, 16.995425], [5.088094, 0.881668, 18.211876], [3.624113, 3.199869, 18.907558], [5.063083, 5.715031, 19.417388], [3.624113, -0.628047, 20.142026], [5.06225, 1.735283, 20.976359], [3.624113, 4.219761, 21.542645], [5.063491, 6.649818, 22.193353], [3.624113, 1.185578, 0.458284], [5.071842, 3.620649, 1.090103], [3.624113, 6.080998, 1.681763], [5.07227, 8.489711, 2.47559], [3.624113, 2.157897, 3.194902], [5.075348, 4.6396, 3.736511], [3.624113, 6.966294, 4.375036], [5.069486, 2.660449, 5.59541], [5.06996, 7.510102, 16.408696], [3.624113, 1.250245, 15.775402], [5.086426, 3.622463, 15.047067], [3.624113, 6.052289, 14.32925], [5.060779, -0.201682, 13.66231], [3.624113, 2.21268, 13.013752], [5.083043, 4.629079, 12.289827], [3.624113, 7.035292, 11.614377], [5.060686, 0.752903, 10.923977], [3.624113, 3.188976, 10.281503], [5.075725, 5.599114, 9.543753], [3.624113, 7.997416, 8.873466], [5.06871, 1.741304, 8.246102], [3.624113, 4.175981, 7.516735], [5.073464, 6.543634, 6.785292], [3.624113, 0.301072, 6.181036], [6.499629, 5.152209, 16.980941], [7.977911, 0.741909, 18.288477], [6.455942, 3.230841, 19.051056], [7.977911, 5.717656, 19.414188], [6.510624, -0.657162, 20.196714], [7.977911, 1.742189, 20.989567], [6.525667, 4.245085, 21.615711], [7.977911, 6.655972, 22.205771], [6.522867, 1.190981, 0.464203], [7.977911, 3.619906, 1.105957], [6.525541, 6.097574, 1.704636], [7.977911, 8.497579, 2.482141], [6.523755, 2.158537, 3.200245], [7.977911, 4.646115, 3.74295], [6.5222, 6.97308, 4.378721], [7.977911, 2.660789, 5.588637], [7.977911, 7.494064, 16.35635], [6.515994, 1.210436, 15.70066], [7.977911, 3.754184, 14.715372], [6.50623, 6.124332, 14.281934], [7.977911, -0.197308, 13.611243], [6.506558, 2.190096, 12.923625], [7.977911, 4.688903, 12.151036], [6.5148, 7.069715, 11.571192], [7.977911, 0.759508, 10.894493], [6.519409, 3.18854, 10.231621], [7.977911, 5.621291, 9.488774], [6.520549, 8.014312, 8.85407], [7.977911, 1.745806, 8.231442], [6.523677, 4.179286, 7.490504], [7.977911, 6.550253, 6.768662], [6.524082, 0.311464, 6.172903], [7.977911, 2.957428, 17.032802]]}, "relaxed_by_dft_angstrom": {"symbols": ["Ag", "Ag", "Ag", "Ag", "Ag", "Ag", "Ag", "Ag", "Ag", "Ag", "Ag", "Ag", "Ag", "Ag", "Ag", "Ag", "Ag", "Ag", "Ag", "Ag", "Ag", "Ag", "Ag", "Ag", "Ag", "Ag", "Ag", "Ag", "Ag", "Ag", "Ag", "Ag", "Ag", "Ag", "Ag", "Ag", "Ag", "Ag", "Ag", "Ag", "Ag", "Ag", "Ag", "Ag", "Ag", "Ag", "Ag", "Ag", "Ag", "Ag", "Ag", "Ag", "Ag", "Ag", "Ag", "Ag", "Ag", "Ag", "Ag", "Ag", "Ag", "Ag", "Ag", "Ag", "Ag", "Ag", "Ag", "Ag", "Ag", "Ag", "Ag", "Ag", "Ag", "Ag", "Ag", "Ag", "Ag", "Ag", "Ag", "Ag", "Ag", "Ag", "Ag", "Ag", "Ag", "Ag", "Ag", "Ag", "Ag", "Ag", "Ag", "Ag", "Ag", "Ag", "Ag", "Ag", "Al"], "cell": [[8.707596, 0.0, 0.0], [0.0, 8.707596, 0.0], [0.0, -0.87076, 22.539511]], "positions": [[0.753717, 5.153555, 16.983163], [2.162514, 0.878555, 18.215647], [0.79777, 3.232734, 19.049809], [2.185231, 5.723565, 19.413275], [0.73727, -0.661482, 20.19581], [2.184722, 1.73619, 20.978136], [0.722874, 4.246434, 21.613458], [2.183988, 6.648982, 22.202425], [0.724107, 1.190249, 0.462087], [2.177462, 3.622753, 1.099154], [0.722916, 6.094004, 1.710728], [2.175287, 8.494851, 2.485001], [0.72467, 2.152883, 3.203036], [2.175148, 4.636556, 3.753057], [0.726456, 6.969297, 4.377959], [2.178757, 2.652238, 5.595447], [2.179007, 7.512275, 16.415394], [0.736511, 1.210006, 15.704121], [2.163806, 3.622003, 15.047062], [0.74404, 6.127236, 14.2854], [2.187502, -0.200739, 13.662017], [0.740104, 2.194687, 12.925609], [2.164642, 4.630063, 12.288751], [0.73143, 7.069485, 11.568804], [2.186997, 0.756071, 10.923087], [0.727429, 3.191911, 10.222955], [2.172727, 5.59994, 9.539769], [0.727547, 8.015335, 8.848106], [2.179461, 1.737483, 8.240849], [0.725384, 4.183906, 7.47466], [2.17467, 6.54126, 6.780353], [0.723523, 0.308488, 6.158367], [3.624113, 5.144044, 16.992588], [5.085712, 0.878555, 18.215647], [3.624113, 3.201424, 18.907262], [5.062994, 5.723565, 19.413275], [3.624113, -0.632162, 20.144934], [5.063504, 1.73619, 20.978136], [3.624113, 4.222092, 21.541668], [5.064238, 6.648982, 22.202425], [3.624113, 1.186972, 0.458786], [5.070763, 3.622753, 1.099154], [3.624113, 6.078816, 1.687596], [5.072939, 8.494851, 2.485001], [3.624113, 2.146996, 3.201895], [5.073078, 4.636556, 3.753057], [3.624113, 6.964774, 4.371998], [5.069469, 2.652238, 5.595447], [5.069219, 7.512275, 16.415394], [3.624113, 1.252528, 15.775701], [5.08442, 3.622003, 15.047062], [3.624113, 6.054491, 14.327142], [5.060724, -0.200739, 13.662017], [3.624113, 2.217365, 13.009795], [5.083584, 4.630063, 12.288751], [3.624113, 7.038242, 11.61162], [5.061229, 0.756071, 10.923087], [3.624113, 3.192705, 10.271244], [5.075498, 5.59994, 9.539769], [3.624113, 7.997675, 8.867679], [5.068765, 1.737483, 8.240849], [3.624113, 4.179415, 7.502712], [5.073556, 6.54126, 6.780353], [3.624113, 0.297164, 6.167131], [6.494509, 5.153555, 16.983163], [7.977911, 0.7319, 18.29261], [6.450456, 3.232734, 19.049809], [7.977911, 5.725817, 19.406441], [6.510956, -0.661482, 20.19581], [7.977911, 1.74549, 20.985717], [6.525352, 4.246434, 21.613458], [7.977911, 6.653266, 22.212962], [6.524118, 1.190249, 0.462087], [7.977911, 3.620135, 1.11088], [6.52531, 6.094004, 1.710728], [7.977911, 8.502785, 2.494521], [6.523556, 2.152883, 3.203036], [7.977911, 4.643857, 3.75626], [6.52177, 6.969297, 4.377959], [7.977911, 2.657477, 5.587926], [7.977911, 7.490477, 16.36484], [6.511715, 1.210006, 15.704121], [7.977911, 3.762288, 14.72189], [6.504186, 6.127236, 14.2854], [7.977911, -0.196385, 13.616592], [6.508122, 2.194687, 12.925609], [7.977911, 4.687572, 12.153591], [6.516796, 7.069485, 11.568804], [7.977911, 0.763358, 10.894333], [6.520797, 3.191911, 10.222955], [7.977911, 5.619463, 9.485017], [6.520679, 8.015335, 8.848106], [7.977911, 1.742609, 8.223834], [6.522842, 4.183906, 7.47466], [7.977911, 6.547337, 6.764084], [6.524703, 0.308488, 6.158367], [7.977911, 2.953508, 17.037486]]}}, {"cell": "clean Σ5(100) twist boundary", "dft_version": "0.2.0", "k_mesh": [4, 4, 2], "energy_eV": -760389.0121489483, "stress_GPa": [[1.06, -0.0286, 0.0035], [-0.0286, 1.1029, 0.0017], [0.0035, 0.0017, 0.3469]], "total_site_moment_bohr_magnetons": 0.0, "start_made_by": "relaxation in the learned potential PET-OMat", "start_angstrom": {"symbols": ["Ag", "Ag", "Ag", "Ag", "Ag", "Ag", "Ag", "Ag", "Ag", "Ag", "Ag", "Ag", "Ag", "Ag", "Ag", "Ag", "Ag", "Ag", "Ag", "Ag", "Ag", "Ag", "Ag", "Ag", "Ag", "Ag", "Ag", "Ag", "Ag", "Ag", "Ag", "Ag", "Ag", "Ag", "Ag", "Ag", "Ag", "Ag", "Ag", "Ag", "Ag", "Ag", "Ag", "Ag", "Ag", "Ag", "Ag", "Ag", "Ag", "Ag", "Ag", "Ag", "Ag", "Ag", "Ag", "Ag", "Ag", "Ag", "Ag", "Ag", "Ag", "Ag", "Ag", "Ag", "Ag", "Ag", "Ag", "Ag", "Ag", "Ag", "Ag", "Ag", "Ag", "Ag", "Ag", "Ag", "Ag", "Ag", "Ag", "Ag", "Ag", "Ag", "Ag", "Ag", "Ag", "Ag", "Ag", "Ag", "Ag", "Ag", "Ag", "Ag", "Ag", "Ag", "Ag", "Ag", "Ag", "Ag", "Ag", "Ag"], "cell": [[8.707596, -2.902532, 0.0], [2.902532, 8.707596, 0.0], [2.322026, 1.161013, 21.199068]], "positions": [[11.021211, 4.079211, 16.88076], [5.206446, 4.1582, 17.155065], [5.296016, 6.994522, 17.153913], [2.237293, 1.16633, 17.154943], [11.03289, 1.100667, 17.155405], [12.455213, 5.500447, 19.139728], [6.668747, 5.534104, 19.210138], [9.589259, 2.657854, 19.149111], [3.795747, 2.606174, 19.139265], [3.732892, 5.552141, 19.139755], [-0.008127, 0.016319, 0.010571], [8.709951, 0.014754, 0.010355], [8.705249, 2.922838, 0.026208], [5.210651, 4.075877, 21.194002], [2.883923, 5.822948, 0.010787], [1.460686, 1.498269, 2.080482], [10.183007, 1.446574, 2.080454], [10.120153, 4.392542, 2.080945], [4.32664, 4.340861, 2.071099], [7.247153, 1.464612, 2.010072], [2.894688, 2.919504, 4.33945], [2.883009, 5.898048, 4.064805], [11.678606, 5.832385, 4.065267], [8.619883, 0.004194, 4.066297], [8.709453, 2.840515, 4.065145], [4.288993, 7.327638, 14.664679], [9.570921, -0.274099, 14.938984], [9.044216, 3.734495, 14.664339], [11.366513, 2.102775, 14.664801], [4.868726, 3.152712, 14.665831], [9.279566, 1.719918, 12.680479], [2.859581, 2.92118, 12.670633], [11.018485, 4.080808, 12.609606], [4.670999, 5.236505, 12.680016], [12.765568, 6.440314, 12.679989], [11.311748, 2.048092, 10.610105], [4.931215, 3.218429, 10.609889], [4.352328, 7.274881, 10.625742], [9.563571, -0.276166, 10.594468], [8.984685, 3.780286, 10.610321], [4.636334, 5.278797, 8.539731], [1.150331, 0.558401, 8.540221], [9.2449, 1.762211, 8.540194], [2.897414, 2.917907, 8.610604], [11.056318, 4.077535, 8.549577], [9.626907, -0.328923, 6.555531], [9.047174, 3.846004, 6.554378], [2.549387, 4.89594, 6.555409], [4.871683, 3.26422, 6.555871], [4.344979, 7.272814, 6.281226], [5.216147, 1.176679, 16.88076], [11.01151, 7.060732, 17.155065], [8.198548, 1.189458, 17.153913], [8.042357, 4.068862, 17.154943], [8.130358, 6.905731, 17.155405], [6.650149, 2.597915, 19.139728], [9.571279, -0.27096, 19.210138], [6.686728, 8.462918, 19.149111], [9.600811, 5.508705, 19.139265], [6.635424, -0.252923, 19.139755], [5.796937, 2.918851, 0.010571], [5.807419, 5.819818, 0.010355], [2.900185, 0.020306, 0.026208], [11.015715, 6.978409, 21.194002], [5.786455, 0.017884, 0.010787], [7.26575, 4.400801, 2.080482], [7.280476, 7.251638, 2.080454], [4.315089, 1.49001, 2.080945], [7.229172, -1.464203, 2.071099], [4.344621, 7.269675, 2.010072], [8.699752, 5.822036, 4.33945], [5.785541, 0.092984, 4.064805], [5.873543, 2.929853, 4.065267], [5.717351, 5.809258, 4.066297], [2.904389, -0.062016, 4.065145], [7.191525, 1.522574, 14.664679], [6.668389, 5.530965, 14.938984], [3.239152, 0.831964, 14.664339], [8.463981, 7.907839, 14.664801], [10.673789, 6.055243, 14.665831], [6.377034, 7.524982, 12.680479], [8.664645, 5.823712, 12.670633], [5.213421, 1.178276, 12.609606], [7.573531, -0.568559, 12.680016], [6.960504, 3.537782, 12.679989], [5.506684, -0.85444, 10.610105], [10.736278, 6.120961, 10.609889], [7.25486, 1.469817, 10.625742], [6.661039, 5.528898, 10.594468], [3.179621, 0.877754, 10.610321], [7.538866, -0.526266, 8.539731], [6.955395, 3.460933, 8.540221], [6.342368, 7.567275, 8.540194], [8.702478, 5.820439, 8.610604], [5.251254, 1.175003, 8.549577], [6.724375, 5.476141, 6.555531], [3.24211, 0.943472, 6.554378], [5.451919, -0.909124, 6.555409], [10.676747, 6.166752, 6.555871], [7.247511, 1.46775, 6.281226]]}, "relaxed_by_dft_angstrom": {"symbols": ["Ag", "Ag", "Ag", "Ag", "Ag", "Ag", "Ag", "Ag", "Ag", "Ag", "Ag", "Ag", "Ag", "Ag", "Ag", "Ag", "Ag", "Ag", "Ag", "Ag", "Ag", "Ag", "Ag", "Ag", "Ag", "Ag", "Ag", "Ag", "Ag", "Ag", "Ag", "Ag", "Ag", "Ag", "Ag", "Ag", "Ag", "Ag", "Ag", "Ag", "Ag", "Ag", "Ag", "Ag", "Ag", "Ag", "Ag", "Ag", "Ag", "Ag", "Ag", "Ag", "Ag", "Ag", "Ag", "Ag", "Ag", "Ag", "Ag", "Ag", "Ag", "Ag", "Ag", "Ag", "Ag", "Ag", "Ag", "Ag", "Ag", "Ag", "Ag", "Ag", "Ag", "Ag", "Ag", "Ag", "Ag", "Ag", "Ag", "Ag", "Ag", "Ag", "Ag", "Ag", "Ag", "Ag", "Ag", "Ag", "Ag", "Ag", "Ag", "Ag", "Ag", "Ag", "Ag", "Ag", "Ag", "Ag", "Ag", "Ag"], "cell": [[8.707596, -2.902532, 0.0], [2.902532, 8.707596, 0.0], [2.322026, 1.161013, 21.199068]], "positions": [[11.021211, 4.079211, 16.88076], [5.206446, 4.1582, 17.155065], [5.296016, 6.994522, 17.153913], [2.237293, 1.16633, 17.154943], [11.03289, 1.100667, 17.155405], [12.455213, 5.500447, 19.139728], [6.668747, 5.534104, 19.210138], [9.58926, 2.657854, 19.149111], [3.795747, 2.606173, 19.139265], [3.732892, 5.552141, 19.139755], [-0.008127, 0.016319, 0.010571], [8.709951, 0.014754, 0.010355], [8.705249, 2.922838, 0.026208], [5.210651, 4.075877, 21.194002], [2.883923, 5.822948, 0.010787], [1.460686, 1.498269, 2.080482], [10.183007, 1.446574, 2.080455], [10.120153, 4.392542, 2.080945], [4.32664, 4.340861, 2.071099], [7.247153, 1.464611, 2.010072], [2.894688, 2.919504, 4.33945], [2.883009, 5.898048, 4.064805], [11.678607, 5.832385, 4.065267], [8.619883, 0.004194, 4.066297], [8.709453, 2.840515, 4.065145], [4.288993, 7.327638, 14.664679], [9.570921, -0.274099, 14.938984], [9.044217, 3.734495, 14.664339], [11.366513, 2.102775, 14.664801], [4.868726, 3.152711, 14.665831], [9.279566, 1.719918, 12.680479], [2.859581, 2.92118, 12.670633], [11.018485, 4.080808, 12.609606], [4.670999, 5.236505, 12.680016], [12.765568, 6.440314, 12.679989], [11.311748, 2.048092, 10.610105], [4.931215, 3.218429, 10.609889], [4.352328, 7.274881, 10.625742], [9.563571, -0.276166, 10.594468], [8.984685, 3.780286, 10.610321], [4.636334, 5.278797, 8.539731], [1.150331, 0.558401, 8.540221], [9.2449, 1.762211, 8.540194], [2.897414, 2.917907, 8.610604], [11.056318, 4.077535, 8.549577], [9.626907, -0.328923, 6.555531], [9.047174, 3.846004, 6.554379], [2.549387, 4.89594, 6.555409], [4.871683, 3.26422, 6.555871], [4.344979, 7.272814, 6.281226], [5.216147, 1.176679, 16.88076], [11.01151, 7.060732, 17.155065], [8.198548, 1.189458, 17.153913], [8.042357, 4.068862, 17.154943], [8.130358, 6.905731, 17.155405], [6.650149, 2.597915, 19.139728], [9.571279, -0.27096, 19.210138], [6.686728, 8.462918, 19.149111], [9.600811, 5.508705, 19.139265], [6.635424, -0.252923, 19.139755], [5.796937, 2.918851, 0.010571], [5.807419, 5.819818, 0.010355], [2.900185, 0.020306, 0.026208], [11.015715, 6.978409, 21.194002], [5.786455, 0.017884, 0.010787], [7.26575, 4.400801, 2.080482], [7.280475, 7.251638, 2.080455], [4.315089, 1.49001, 2.080945], [7.229172, -1.464203, 2.071099], [4.344621, 7.269675, 2.010072], [8.699752, 5.822036, 4.33945], [5.785541, 0.092984, 4.064805], [5.873543, 2.929853, 4.065267], [5.717351, 5.809258, 4.066297], [2.904389, -0.062017, 4.065145], [7.191525, 1.522574, 14.664679], [6.668389, 5.530965, 14.938984], [3.239153, 0.831963, 14.664339], [8.463981, 7.907839, 14.664801], [10.67379, 6.055243, 14.665831], [6.377034, 7.524982, 12.680479], [8.664645, 5.823712, 12.670633], [5.213421, 1.178276, 12.609606], [7.573531, -0.568559, 12.680016], [6.960504, 3.537782, 12.679989], [5.506684, -0.85444, 10.610105], [10.736279, 6.120961, 10.609889], [7.25486, 1.469817, 10.625742], [6.661039, 5.528898, 10.594468], [3.179621, 0.877754, 10.610321], [7.538866, -0.526267, 8.539731], [6.955395, 3.460933, 8.540221], [6.342368, 7.567275, 8.540194], [8.702478, 5.820439, 8.610604], [5.251254, 1.175003, 8.549577], [6.724375, 5.476141, 6.555531], [3.24211, 0.943472, 6.554379], [5.451919, -0.909124, 6.555409], [10.676747, 6.166752, 6.555871], [7.247511, 1.46775, 6.281226]]}}, {"cell": "Σ5(100) twist boundary with one Al", "site": "in place of one Ag, 0.2 Å from site 1, with like sites only 2.71 Å apart, 10 neighbours at 2.60–3.12 Å and the next at 3.86", "energy_from_the_grain_eV": -0.075, "k_mesh": [4, 4, 2], "energy_eV": -753325.684021743, "stress_GPa": [[1.2697, -0.0497, -0.1313], [-0.0497, 1.3046, -0.0156], [-0.1313, -0.0156, 0.4889]], "total_site_moment_bohr_magnetons": 0.0, "start_made_by": "relaxation in the learned potential PET-OMat", "start_angstrom": {"symbols": ["Ag", "Ag", "Ag", "Al", "Ag", "Ag", "Ag", "Ag", "Ag", "Ag", "Ag", "Ag", "Ag", "Ag", "Ag", "Ag", "Ag", "Ag", "Ag", "Ag", "Ag", "Ag", "Ag", "Ag", "Ag", "Ag", "Ag", "Ag", "Ag", "Ag", "Ag", "Ag", "Ag", "Ag", "Ag", "Ag", "Ag", "Ag", "Ag", "Ag", "Ag", "Ag", "Ag", "Ag", "Ag", "Ag", "Ag", "Ag", "Ag", "Ag", "Ag", "Ag", "Ag", "Ag", "Ag", "Ag", "Ag", "Ag", "Ag", "Ag", "Ag", "Ag", "Ag", "Ag", "Ag", "Ag", "Ag", "Ag", "Ag", "Ag", "Ag", "Ag", "Ag", "Ag", "Ag", "Ag", "Ag", "Ag", "Ag", "Ag", "Ag", "Ag", "Ag", "Ag", "Ag", "Ag", "Ag", "Ag", "Ag", "Ag", "Ag", "Ag", "Ag", "Ag", "Ag", "Ag", "Ag", "Ag", "Ag", "Ag"], "cell": [[8.707596, -2.902532, 0.0], [2.902532, 8.707596, 0.0], [2.322026, 1.161013, 21.199068]], "positions": [[11.054384, 4.035922, 16.884551], [5.31052, 4.231265, 17.144046], [5.454008, 7.147723, 17.064052], [2.352382, 1.216863, 17.30625], [11.142101, 1.021453, 17.109236], [12.587597, 5.509782, 19.116639], [6.753442, 5.585594, 19.18642], [9.685088, 2.65454, 19.136295], [3.891677, 2.63672, 19.136223], [3.825852, 5.584346, 19.101632], [0.085971, 0.035332, 0.017341], [8.803277, 0.039605, 0.007486], [8.803027, 2.93817, 0.014858], [5.302704, 4.100332, 21.181345], [2.976251, 5.839647, 0.007687], [1.54829, 1.511501, 2.077611], [10.267682, 1.466886, 2.070948], [10.204432, 4.409729, 2.087253], [4.414677, 4.353334, 2.064891], [7.321927, 1.493999, 2.006662], [2.934213, 2.921399, 4.334236], [2.971311, 5.901972, 4.060762], [11.751478, 5.861516, 4.091257], [8.696576, 0.032942, 4.042554], [8.797186, 2.849358, 4.074281], [4.173023, 7.289918, 14.668911], [9.528091, -0.293947, 14.943052], [8.946147, 3.704553, 14.6537], [11.245738, 2.097648, 14.636167], [4.747835, 3.143355, 14.716184], [9.179455, 1.698227, 12.67535], [2.770614, 2.890443, 12.691523], [10.919586, 4.087998, 12.614152], [4.584032, 5.219479, 12.692314], [12.667205, 6.429622, 12.716146], [11.226366, 2.037425, 10.628043], [4.840726, 3.204434, 10.623381], [4.262247, 7.266331, 10.639476], [9.474926, -0.291039, 10.607498], [8.892092, 3.770817, 10.619292], [4.548779, 5.267139, 8.542417], [1.064281, 0.547465, 8.555339], [9.168526, 1.749776, 8.556303], [2.818267, 2.919326, 8.617107], [10.97564, 4.065004, 8.557191], [9.551225, -0.342674, 6.570715], [8.954706, 3.844106, 6.581922], [2.458602, 4.894188, 6.531972], [4.805617, 3.247214, 6.554226], [4.309858, 7.262878, 6.290528], [5.216758, 1.187481, 16.903302], [11.213901, 7.033624, 17.159793], [8.267825, 1.216984, 17.122541], [8.1265, 4.092846, 17.18473], [8.316553, 6.890094, 17.133001], [6.73559, 2.611752, 19.130833], [9.671824, -0.251275, 19.198868], [6.80039, 8.486522, 19.143129], [9.715826, 5.516496, 19.147923], [6.747672, -0.242353, 19.121401], [5.881098, 2.936889, -0.01045], [5.900379, 5.837466, 0.003635], [2.998477, 0.039773, 0.022591], [11.112269, 6.992546, 21.18808], [5.881654, 0.034675, 0.002198], [7.348391, 4.407447, 2.074394], [7.366423, 7.269693, 2.068145], [4.402605, 1.510498, 2.083189], [7.315763, -1.449909, 2.064902], [4.42491, 7.293237, 2.009418], [8.738884, 5.823833, 4.332297], [5.873496, 0.097448, 4.060162], [5.944295, 2.958384, 4.093635], [5.796297, 5.836474, 4.045291], [2.993807, -0.053689, 4.070253], [7.100169, 1.498095, 14.684888], [6.629618, 5.523101, 14.922969], [3.088669, 0.798872, 14.847509], [8.328459, 7.920168, 14.648487], [10.523458, 6.051396, 14.721469], [6.26383, 7.542929, 12.70328], [8.564311, 5.816673, 12.673281], [5.090885, 1.179908, 12.650171], [7.478039, -0.584054, 12.703443], [6.856918, 3.516033, 12.696345], [5.412967, -0.855509, 10.632523], [10.645405, 6.117835, 10.62056], [7.156876, 1.452703, 10.642001], [6.568512, 5.523723, 10.608066], [3.087271, 0.870869, 10.6214], [7.450068, -0.537621, 8.541118], [6.86947, 3.449024, 8.560312], [6.265978, 7.557413, 8.552346], [8.62224, 5.824885, 8.620439], [5.170034, 1.161423, 8.552279], [6.650425, 5.460366, 6.573307], [3.149323, 0.942623, 6.576856], [5.360373, -0.912557, 6.529749], [10.610352, 6.148738, 6.552691], [7.213181, 1.458409, 6.291346]]}, "relaxed_by_dft_angstrom": {"symbols": ["Ag", "Ag", "Ag", "Al", "Ag", "Ag", "Ag", "Ag", "Ag", "Ag", "Ag", "Ag", "Ag", "Ag", "Ag", "Ag", "Ag", "Ag", "Ag", "Ag", "Ag", "Ag", "Ag", "Ag", "Ag", "Ag", "Ag", "Ag", "Ag", "Ag", "Ag", "Ag", "Ag", "Ag", "Ag", "Ag", "Ag", "Ag", "Ag", "Ag", "Ag", "Ag", "Ag", "Ag", "Ag", "Ag", "Ag", "Ag", "Ag", "Ag", "Ag", "Ag", "Ag", "Ag", "Ag", "Ag", "Ag", "Ag", "Ag", "Ag", "Ag", "Ag", "Ag", "Ag", "Ag", "Ag", "Ag", "Ag", "Ag", "Ag", "Ag", "Ag", "Ag", "Ag", "Ag", "Ag", "Ag", "Ag", "Ag", "Ag", "Ag", "Ag", "Ag", "Ag", "Ag", "Ag", "Ag", "Ag", "Ag", "Ag", "Ag", "Ag", "Ag", "Ag", "Ag", "Ag", "Ag", "Ag", "Ag", "Ag"], "cell": [[8.707596, -2.902532, 0.0], [2.902532, 8.707596, 0.0], [2.322026, 1.161013, 21.199068]], "positions": [[11.052333, 4.038841, 16.88229], [5.30261, 4.221669, 17.144258], [5.435253, 7.127185, 17.075133], [2.354943, 1.214922, 17.280554], [11.131822, 1.043929, 17.118564], [12.583975, 5.518207, 19.113725], [6.753388, 5.581895, 19.193011], [9.681649, 2.654981, 19.14068], [3.885422, 2.633064, 19.133035], [3.826597, 5.584185, 19.104601], [0.086352, 0.035504, 0.022041], [8.806252, 0.036295, 0.008304], [8.804527, 2.940332, 0.015593], [5.301105, 4.09797, 21.186414], [2.971846, 5.844113, 0.009197], [1.553088, 1.508509, 2.083025], [10.267641, 1.465967, 2.077478], [10.206187, 4.411142, 2.094672], [4.413229, 4.351516, 2.065868], [7.326042, 1.494643, 2.008725], [2.934663, 2.918162, 4.34322], [2.974222, 5.896256, 4.065093], [11.752861, 5.861613, 4.095733], [8.701259, 0.032636, 4.047477], [8.799523, 2.854142, 4.077415], [4.180791, 7.28795, 14.670184], [9.529549, -0.287333, 14.946039], [8.946158, 3.710625, 14.650968], [11.248752, 2.09795, 14.639619], [4.753536, 3.145192, 14.710374], [9.184458, 1.700699, 12.67335], [2.77151, 2.891757, 12.685638], [10.922589, 4.090959, 12.609497], [4.580498, 5.222011, 12.689116], [12.668554, 6.427459, 12.7141], [11.224634, 2.03772, 10.62367], [4.839456, 3.208642, 10.619189], [4.26377, 7.26587, 10.633494], [9.472403, -0.292729, 10.606011], [8.891471, 3.769325, 10.618854], [4.546916, 5.266255, 8.537641], [1.065568, 0.547388, 8.553597], [9.165977, 1.747567, 8.55629], [2.816419, 2.918137, 8.618933], [10.972044, 4.065395, 8.559632], [9.548157, -0.342528, 6.570515], [8.953333, 3.840858, 6.581414], [2.457764, 4.896075, 6.533552], [4.808589, 3.244536, 6.552579], [4.312084, 7.262054, 6.286149], [5.223732, 1.186563, 16.896483], [11.202049, 7.045843, 17.157498], [8.256649, 1.220033, 17.125701], [8.123603, 4.091378, 17.179534], [8.305552, 6.896237, 17.132092], [6.731606, 2.61566, 19.134633], [9.672947, -0.255153, 19.20123], [6.79391, 8.487257, 19.143333], [9.714693, 5.5181, 19.144342], [6.744749, -0.241956, 19.121489], [5.883237, 2.937112, -0.003778], [5.900879, 5.837143, 0.005519], [2.996468, 0.037523, 0.02158], [11.114071, 6.993772, 21.192548], [5.881848, 0.034417, 0.004587], [7.349289, 4.405706, 2.077928], [7.367171, 7.267247, 2.075098], [4.408437, 1.507248, 2.088211], [7.318305, -1.446566, 2.067728], [4.426893, 7.289992, 2.011645], [8.738477, 5.821733, 4.342443], [5.877789, 0.091973, 4.063756], [5.94426, 2.958092, 4.095276], [5.800059, 5.831922, 4.047481], [2.998853, -0.052972, 4.07444], [7.110158, 1.499752, 14.683656], [6.628556, 5.521926, 14.927576], [3.093518, 0.804178, 14.825143], [8.336089, 7.920935, 14.64768], [10.529238, 6.054971, 14.721339], [6.267922, 7.540923, 12.701549], [8.565913, 5.816122, 12.667768], [5.095816, 1.179639, 12.641379], [7.480175, -0.581895, 12.700522], [6.856789, 3.514254, 12.692158], [5.414445, -0.856682, 10.629416], [10.645279, 6.119719, 10.615591], [7.156997, 1.454028, 10.636359], [6.566885, 5.520931, 10.608268], [3.087444, 0.868479, 10.619774], [7.447412, -0.537988, 8.536091], [6.86945, 3.450709, 8.558758], [6.266758, 7.554433, 8.553061], [8.619385, 5.822427, 8.622112], [5.167709, 1.163528, 8.555117], [6.647301, 5.460913, 6.571254], [3.14906, 0.938651, 6.576521], [5.361527, -0.910181, 6.530662], [10.613205, 6.14436, 6.552417], [7.213733, 1.460051, 6.286042]]}}, {"cell": "Σ5(100) twist boundary with one Al", "site": "in place of one Ag, 0.0 Å from site 3, with like sites only 2.85 Å apart, 12 neighbours at 2.79–3.03 Å and the next at 4.07", "energy_from_the_grain_eV": -0.017, "k_mesh": [4, 4, 2], "energy_eV": -753325.6269656653, "stress_GPa": [[1.2335, -0.0222, 0.0233], [-0.0222, 1.3102, -0.0041], [0.0233, -0.0041, 0.4361]], "total_site_moment_bohr_magnetons": 0.0, "start_made_by": "relaxation in the learned potential PET-OMat", "start_angstrom": {"symbols": ["Ag", "Ag", "Ag", "Ag", "Ag", "Ag", "Ag", "Ag", "Ag", "Ag", "Ag", "Ag", "Ag", "Ag", "Ag", "Ag", "Ag", "Ag", "Ag", "Ag", "Ag", "Ag", "Ag", "Ag", "Ag", "Ag", "Ag", "Ag", "Ag", "Ag", "Ag", "Ag", "Ag", "Ag", "Ag", "Ag", "Ag", "Ag", "Ag", "Ag", "Ag", "Ag", "Al", "Ag", "Ag", "Ag", "Ag", "Ag", "Ag", "Ag", "Ag", "Ag", "Ag", "Ag", "Ag", "Ag", "Ag", "Ag", "Ag", "Ag", "Ag", "Ag", "Ag", "Ag", "Ag", "Ag", "Ag", "Ag", "Ag", "Ag", "Ag", "Ag", "Ag", "Ag", "Ag", "Ag", "Ag", "Ag", "Ag", "Ag", "Ag", "Ag", "Ag", "Ag", "Ag", "Ag", "Ag", "Ag", "Ag", "Ag", "Ag", "Ag", "Ag", "Ag", "Ag", "Ag", "Ag", "Ag", "Ag", "Ag"], "cell": [[8.707596, -2.902532, 0.0], [2.902532, 8.707596, 0.0], [2.322026, 1.161013, 21.199068]], "positions": [[11.029143, 4.07673, 16.880578], [5.229375, 4.14568, 17.162488], [5.30701, 6.984709, 17.150729], [2.248426, 1.157088, 17.15644], [11.055678, 1.090236, 17.149524], [12.470022, 5.490795, 19.144431], [6.684525, 5.527823, 19.215068], [9.607575, 2.64824, 19.152483], [3.810019, 2.596566, 19.145143], [3.749046, 5.541902, 19.14283], [0.006313, 0.006039, 0.017657], [8.725872, 0.004282, 0.019011], [8.722098, 2.912991, 0.033773], [5.22627, 4.066523, 21.202895], [2.899116, 5.813446, 0.019436], [1.476152, 1.484684, 2.094552], [10.198276, 1.436204, 2.091709], [10.137074, 4.379365, 2.096845], [4.341834, 4.330122, 2.082941], [7.265038, 1.455836, 2.020371], [2.893077, 2.918378, 4.357803], [2.899517, 5.878808, 4.0903], [11.691543, 5.816726, 4.083098], [8.633788, -0.013884, 4.078168], [8.729894, 2.828401, 4.082931], [4.281032, 7.344987, 14.664548], [9.565824, -0.265803, 14.938306], [9.032145, 3.760343, 14.65823], [11.350353, 2.121791, 14.661601], [4.848886, 3.170925, 14.666533], [9.266122, 1.735696, 12.696803], [2.848546, 2.940505, 12.662437], [11.007163, 4.099393, 12.602724], [4.655102, 5.251583, 12.674277], [12.752594, 6.461915, 12.673388], [11.281415, 2.062495, 10.593984], [4.921094, 3.235224, 10.605837], [4.340972, 7.285967, 10.626765], [9.544949, -0.24016, 10.57517], [8.980008, 3.781336, 10.585329], [4.647949, 5.286557, 8.545678], [1.128249, 0.556084, 8.541234], [9.236047, 1.782521, 8.555171], [2.867719, 2.946682, 8.618046], [11.036182, 4.078982, 8.558509], [9.595598, -0.274484, 6.597661], [9.031799, 3.832283, 6.590513], [2.500916, 4.911751, 6.59983], [4.850349, 3.284844, 6.556616], [4.332421, 7.269754, 6.294878], [5.221099, 1.171057, 16.883147], [11.027124, 7.053062, 17.160005], [8.213805, 1.183168, 17.153655], [8.058777, 4.062607, 17.161939], [8.146471, 6.898446, 17.150976], [6.66761, 2.588896, 19.147651], [9.587241, -0.27725, 19.213098], [6.700463, 8.45272, 19.151641], [9.614887, 5.501883, 19.145633], [6.649353, -0.261054, 19.144576], [5.813962, 2.909779, 0.018848], [5.821683, 5.810769, 0.019896], [2.914779, 0.010735, 0.034455], [11.031886, 6.967458, 21.201974], [5.802754, 0.007841, 0.020151], [7.282859, 4.389055, 2.092833], [7.295007, 7.240475, 2.0894], [4.330048, 1.481735, 2.092663], [7.245341, -1.47871, 2.080314], [4.357083, 7.258926, 2.023677], [8.705334, 5.806912, 4.357175], [5.807063, 0.082601, 4.06646], [5.889388, 2.919895, 4.08138], [5.728559, 5.797725, 4.077498], [2.925571, -0.075936, 4.080324], [7.177048, 1.542261, 14.673365], [6.661421, 5.538801, 14.935564], [3.22997, 0.849482, 14.654235], [8.448472, 7.921099, 14.659217], [10.66186, 6.073269, 14.662377], [6.36663, 7.53837, 12.674322], [8.656843, 5.836921, 12.657723], [5.210625, 1.198064, 12.603679], [7.561799, -0.548831, 12.677618], [6.948997, 3.552386, 12.67645], [5.49737, -0.829365, 10.609757], [10.725799, 6.145603, 10.604837], [7.261895, 1.49216, 10.609035], [6.657332, 5.537233, 10.590949], [3.160254, 0.896819, 10.613105], [7.537502, -0.458243, 8.532481], [6.977895, 3.431553, 8.533028], [6.327216, 7.585077, 8.54564], [8.696543, 5.863208, 8.613334], [5.205238, 1.194042, 8.551268], [6.722392, 5.481899, 6.571716], [3.199384, 0.966056, 6.560484], [5.42534, -0.887231, 6.556515], [10.658214, 6.189028, 6.560307], [7.243787, 1.480685, 6.295871]]}, "relaxed_by_dft_angstrom": {"symbols": ["Ag", "Ag", "Ag", "Ag", "Ag", "Ag", "Ag", "Ag", "Ag", "Ag", "Ag", "Ag", "Ag", "Ag", "Ag", "Ag", "Ag", "Ag", "Ag", "Ag", "Ag", "Ag", "Ag", "Ag", "Ag", "Ag", "Ag", "Ag", "Ag", "Ag", "Ag", "Ag", "Ag", "Ag", "Ag", "Ag", "Ag", "Ag", "Ag", "Ag", "Ag", "Ag", "Al", "Ag", "Ag", "Ag", "Ag", "Ag", "Ag", "Ag", "Ag", "Ag", "Ag", "Ag", "Ag", "Ag", "Ag", "Ag", "Ag", "Ag", "Ag", "Ag", "Ag", "Ag", "Ag", "Ag", "Ag", "Ag", "Ag", "Ag", "Ag", "Ag", "Ag", "Ag", "Ag", "Ag", "Ag", "Ag", "Ag", "Ag", "Ag", "Ag", "Ag", "Ag", "Ag", "Ag", "Ag", "Ag", "Ag", "Ag", "Ag", "Ag", "Ag", "Ag", "Ag", "Ag", "Ag", "Ag", "Ag", "Ag"], "cell": [[8.707596, -2.902532, 0.0], [2.902532, 8.707596, 0.0], [2.322026, 1.161013, 21.199068]], "positions": [[11.029143, 4.07673, 16.880578], [5.229375, 4.14568, 17.162488], [5.30701, 6.984709, 17.150729], [2.248426, 1.157088, 17.15644], [11.055678, 1.090236, 17.149524], [12.470022, 5.490795, 19.144431], [6.684525, 5.527823, 19.215068], [9.607575, 2.64824, 19.152483], [3.810019, 2.596566, 19.145143], [3.749046, 5.541902, 19.14283], [0.006313, 0.006039, 0.017657], [8.725872, 0.004282, 0.019011], [8.722098, 2.912991, 0.033773], [5.22627, 4.066523, 21.202895], [2.899116, 5.813446, 0.019436], [1.476152, 1.484684, 2.094552], [10.198276, 1.436204, 2.091709], [10.137074, 4.379365, 2.096845], [4.341834, 4.330122, 2.082941], [7.265038, 1.455836, 2.020371], [2.893077, 2.918378, 4.357803], [2.899517, 5.878808, 4.0903], [11.691543, 5.816726, 4.083098], [8.633788, -0.013884, 4.078168], [8.729894, 2.828401, 4.082931], [4.281032, 7.344987, 14.664548], [9.565824, -0.265803, 14.938306], [9.032145, 3.760343, 14.65823], [11.350353, 2.121791, 14.661601], [4.848886, 3.170925, 14.666533], [9.266122, 1.735696, 12.696803], [2.848546, 2.940505, 12.662437], [11.007163, 4.099393, 12.602724], [4.655102, 5.251583, 12.674277], [12.752594, 6.461915, 12.673388], [11.281415, 2.062495, 10.593984], [4.921094, 3.235224, 10.605837], [4.340972, 7.285967, 10.626765], [9.544949, -0.24016, 10.57517], [8.980008, 3.781336, 10.585329], [4.647949, 5.286557, 8.545678], [1.128249, 0.556084, 8.541234], [9.236047, 1.782521, 8.555171], [2.867719, 2.946682, 8.618046], [11.036182, 4.078982, 8.558509], [9.595598, -0.274484, 6.597661], [9.031799, 3.832283, 6.590513], [2.500916, 4.911751, 6.59983], [4.850349, 3.284844, 6.556616], [4.332421, 7.269754, 6.294878], [5.221099, 1.171057, 16.883147], [11.027124, 7.053062, 17.160005], [8.213805, 1.183168, 17.153655], [8.058777, 4.062607, 17.161939], [8.146471, 6.898446, 17.150976], [6.66761, 2.588896, 19.147651], [9.587241, -0.27725, 19.213098], [6.700463, 8.45272, 19.151641], [9.614887, 5.501883, 19.145633], [6.649353, -0.261054, 19.144576], [5.813962, 2.909779, 0.018848], [5.821683, 5.810769, 0.019896], [2.914779, 0.010735, 0.034455], [11.031886, 6.967458, 21.201974], [5.802754, 0.007841, 0.020151], [7.282859, 4.389055, 2.092833], [7.295007, 7.240475, 2.0894], [4.330048, 1.481735, 2.092663], [7.245341, -1.47871, 2.080314], [4.357083, 7.258926, 2.023677], [8.705334, 5.806912, 4.357175], [5.807063, 0.082601, 4.06646], [5.889388, 2.919895, 4.08138], [5.728559, 5.797725, 4.077498], [2.925571, -0.075936, 4.080324], [7.177048, 1.542261, 14.673365], [6.661421, 5.538801, 14.935564], [3.22997, 0.849482, 14.654235], [8.448472, 7.921099, 14.659217], [10.66186, 6.073269, 14.662377], [6.36663, 7.53837, 12.674322], [8.656843, 5.836921, 12.657723], [5.210625, 1.198064, 12.603679], [7.561799, -0.548831, 12.677618], [6.948997, 3.552386, 12.67645], [5.49737, -0.829365, 10.609757], [10.725799, 6.145603, 10.604837], [7.261895, 1.49216, 10.609035], [6.657332, 5.537233, 10.590949], [3.160254, 0.896819, 10.613105], [7.537502, -0.458243, 8.532481], [6.977895, 3.431553, 8.533028], [6.327216, 7.585077, 8.54564], [8.696543, 5.863208, 8.613334], [5.205238, 1.194042, 8.551268], [6.722392, 5.481899, 6.571716], [3.199384, 0.966056, 6.560484], [5.42534, -0.887231, 6.556515], [10.658214, 6.189028, 6.560307], [7.243787, 1.480685, 6.295871]]}}, {"cell": "Σ5(100) twist boundary with one Al", "site": "interstitial, 9 neighbours at 2.51–2.78 Å and the next at 3.60", "energy_from_the_grain_eV": 0.07, "k_mesh": [4, 4, 2], "energy_eV": -760929.4642101536, "stress_GPa": [[0.0147, -0.0876, -0.1193], [-0.0876, 0.1809, -0.2839], [-0.1193, -0.2839, -0.2146]], "total_site_moment_bohr_magnetons": 0.0, "start_made_by": "relaxation in the learned potential PET-OMat", "start_angstrom": {"symbols": ["Ag", "Ag", "Ag", "Ag", "Ag", "Ag", "Ag", "Ag", "Ag", "Ag", "Ag", "Ag", "Ag", "Ag", "Ag", "Ag", "Ag", "Ag", "Ag", "Ag", "Ag", "Ag", "Ag", "Ag", "Ag", "Ag", "Ag", "Ag", "Ag", "Ag", "Ag", "Ag", "Ag", "Ag", "Ag", "Ag", "Ag", "Ag", "Ag", "Ag", "Ag", "Ag", "Ag", "Ag", "Ag", "Ag", "Ag", "Ag", "Ag", "Ag", "Ag", "Ag", "Ag", "Ag", "Ag", "Ag", "Ag", "Ag", "Ag", "Ag", "Ag", "Ag", "Ag", "Ag", "Ag", "Ag", "Ag", "Ag", "Ag", "Ag", "Ag", "Ag", "Ag", "Ag", "Ag", "Ag", "Ag", "Ag", "Ag", "Ag", "Ag", "Ag", "Ag", "Ag", "Ag", "Ag", "Ag", "Ag", "Ag", "Ag", "Ag", "Ag", "Ag", "Ag", "Ag", "Ag", "Ag", "Ag", "Ag", "Ag", "Al"], "cell": [[8.707596, -2.902532, 0.0], [2.902532, 8.707596, 0.0], [2.322026, 1.161013, 21.199068]], "positions": [[10.969805, 4.002268, 16.866781], [5.395698, 4.204916, 17.182709], [5.324436, 7.051171, 17.112533], [2.841524, 1.456439, 17.240987], [11.32769, 1.264382, 17.242766], [12.597757, 5.739072, 19.029699], [6.769582, 5.695557, 19.27057], [9.74848, 2.856289, 19.194586], [4.033255, 2.82172, 19.300872], [3.896412, 5.747763, 19.209467], [0.090361, 0.224132, 0.014479], [8.836411, 0.194748, 0.021471], [8.849101, 3.141486, 0.022263], [5.390937, 4.264509, 21.27819], [2.998267, 6.017597, 0.054072], [1.57825, 1.661862, 2.088403], [10.318001, 1.625156, 2.070715], [10.271991, 4.581003, 2.118647], [4.481086, 4.510427, 2.126149], [7.378128, 1.641181, 2.036775], [2.981517, 3.002432, 4.297591], [3.006429, 6.012555, 4.09926], [11.841236, 6.028047, 4.176708], [8.766964, 0.217684, 4.061859], [8.8649, 3.0012, 4.043869], [4.164697, 6.985145, 14.592258], [9.557781, -0.393466, 14.810071], [8.834201, 3.514744, 14.656009], [11.150284, 1.902952, 14.612414], [4.680664, 2.958421, 14.801303], [9.12403, 1.529527, 12.624165], [2.751303, 2.710613, 12.650536], [10.848728, 3.895845, 12.593859], [4.522515, 4.991321, 12.6577], [12.603914, 6.222855, 12.67727], [11.173011, 1.857821, 10.603067], [4.785612, 3.014065, 10.587293], [4.206524, 7.074841, 10.623554], [9.422847, -0.476125, 10.594333], [8.830028, 3.588144, 10.588798], [4.486849, 5.093733, 8.512573], [1.007499, 0.379646, 8.565732], [9.125618, 1.563332, 8.543326], [2.749272, 2.757359, 8.599259], [10.922559, 3.886914, 8.559026], [9.486861, -0.542183, 6.537747], [8.888387, 3.685729, 6.622849], [2.39153, 4.759258, 6.486319], [4.735686, 3.045821, 6.567092], [4.281342, 7.158303, 6.337724], [5.626269, 1.305736, 17.027451], [10.622994, 7.777789, 16.821279], [8.594914, 1.703135, 16.924007], [8.174519, 4.448715, 17.150729], [8.026115, 7.198282, 17.277726], [6.897289, 2.784389, 19.17751], [9.651452, -0.104301, 19.070001], [6.798948, 8.628477, 19.309077], [9.771772, 5.766584, 19.089166], [6.771381, -0.053084, 19.263254], [5.965405, 3.103384, 0.033169], [5.947317, 5.969974, 0.064657], [3.069371, 0.203958, 0.113212], [11.179369, 7.154128, 21.196536], [5.971257, 0.182407, 0.038653], [7.401714, 4.553387, 2.101906], [7.442555, 7.408404, 2.076903], [4.499701, 1.673717, 2.128813], [7.380311, -1.299547, 2.120755], [4.444914, 7.448828, 2.033964], [8.787984, 5.897201, 4.312682], [5.914264, 0.203056, 4.105295], [6.041622, 3.126361, 4.179975], [5.862035, 6.032372, 4.057755], [3.056661, 0.107801, 4.016413], [7.087773, 1.239777, 14.642077], [6.569381, 5.37409, 14.864022], [3.069747, 0.566802, 14.670437], [8.288861, 7.70226, 14.630181], [10.422866, 5.862037, 14.698343], [6.234778, 7.324286, 12.631325], [8.508345, 5.602523, 12.637057], [5.058439, 1.001008, 12.632843], [7.414114, -0.784364, 12.647086], [6.783064, 3.309847, 12.692003], [5.361547, -1.03905, 10.606016], [10.585633, 5.928497, 10.597356], [7.103481, 1.271689, 10.614827], [6.507784, 5.323114, 10.581153], [3.037664, 0.68692, 10.601845], [7.394517, -0.710203, 8.519725], [6.806507, 3.278493, 8.553014], [6.217441, 7.370772, 8.541652], [8.551802, 5.667898, 8.602568], [5.114428, 0.977405, 8.547175], [6.580654, 5.26356, 6.533063], [3.079832, 0.77509, 6.606118], [5.296903, -1.049504, 6.48905], [10.548875, 5.951192, 6.574871], [7.191462, 1.354269, 6.337021], [12.46054, 6.073576, 16.272158]]}, "relaxed_by_dft_angstrom": {"symbols": ["Ag", "Ag", "Ag", "Ag", "Ag", "Ag", "Ag", "Ag", "Ag", "Ag", "Ag", "Ag", "Ag", "Ag", "Ag", "Ag", "Ag", "Ag", "Ag", "Ag", "Ag", "Ag", "Ag", "Ag", "Ag", "Ag", "Ag", "Ag", "Ag", "Ag", "Ag", "Ag", "Ag", "Ag", "Ag", "Ag", "Ag", "Ag", "Ag", "Ag", "Ag", "Ag", "Ag", "Ag", "Ag", "Ag", "Ag", "Ag", "Ag", "Ag", "Ag", "Ag", "Ag", "Ag", "Ag", "Ag", "Ag", "Ag", "Ag", "Ag", "Ag", "Ag", "Ag", "Ag", "Ag", "Ag", "Ag", "Ag", "Ag", "Ag", "Ag", "Ag", "Ag", "Ag", "Ag", "Ag", "Ag", "Ag", "Ag", "Ag", "Ag", "Ag", "Ag", "Ag", "Ag", "Ag", "Ag", "Ag", "Ag", "Ag", "Ag", "Ag", "Ag", "Ag", "Ag", "Ag", "Ag", "Ag", "Ag", "Ag", "Al"], "cell": [[8.707596, -2.902532, 0.0], [2.902532, 8.707596, 0.0], [2.322026, 1.161013, 21.199068]], "positions": [[10.969805, 4.002268, 16.866781], [5.395698, 4.204916, 17.182709], [5.324436, 7.051171, 17.112533], [2.841524, 1.456439, 17.240987], [11.32769, 1.264382, 17.242766], [12.597757, 5.739072, 19.029699], [6.769582, 5.695557, 19.27057], [9.74848, 2.856289, 19.194586], [4.033255, 2.82172, 19.300872], [3.896412, 5.747763, 19.209467], [0.090361, 0.224132, 0.014479], [8.836411, 0.194748, 0.021471], [8.849101, 3.141486, 0.022263], [5.390937, 4.264509, 21.27819], [2.998267, 6.017597, 0.054072], [1.57825, 1.661862, 2.088403], [10.318001, 1.625156, 2.070715], [10.271991, 4.581003, 2.118647], [4.481086, 4.510427, 2.126149], [7.378128, 1.641181, 2.036775], [2.981517, 3.002432, 4.297591], [3.006429, 6.012555, 4.09926], [11.841236, 6.028047, 4.176708], [8.766964, 0.217684, 4.061859], [8.8649, 3.0012, 4.043869], [4.164697, 6.985145, 14.592258], [9.557781, -0.393466, 14.810071], [8.834201, 3.514744, 14.656009], [11.150284, 1.902952, 14.612414], [4.680664, 2.958421, 14.801303], [9.12403, 1.529527, 12.624165], [2.751303, 2.710613, 12.650536], [10.848728, 3.895845, 12.593859], [4.522515, 4.991321, 12.6577], [12.603914, 6.222855, 12.67727], [11.173011, 1.857821, 10.603067], [4.785612, 3.014065, 10.587293], [4.206524, 7.074841, 10.623554], [9.422847, -0.476125, 10.594333], [8.830028, 3.588144, 10.588798], [4.486849, 5.093733, 8.512573], [1.007499, 0.379646, 8.565732], [9.125618, 1.563332, 8.543326], [2.749272, 2.757359, 8.599259], [10.922559, 3.886914, 8.559026], [9.486861, -0.542183, 6.537747], [8.888387, 3.685729, 6.622849], [2.39153, 4.759258, 6.486319], [4.735686, 3.045821, 6.567092], [4.281342, 7.158303, 6.337724], [5.626269, 1.305736, 17.027451], [10.622994, 7.777789, 16.821279], [8.594914, 1.703135, 16.924007], [8.174519, 4.448715, 17.150729], [8.026115, 7.198282, 17.277726], [6.897289, 2.784389, 19.17751], [9.651452, -0.104301, 19.070001], [6.798948, 8.628477, 19.309077], [9.771772, 5.766584, 19.089166], [6.771381, -0.053084, 19.263254], [5.965405, 3.103384, 0.033169], [5.947317, 5.969974, 0.064657], [3.069371, 0.203958, 0.113212], [11.179369, 7.154128, 21.196536], [5.971257, 0.182407, 0.038653], [7.401714, 4.553387, 2.101906], [7.442555, 7.408404, 2.076903], [4.499701, 1.673717, 2.128813], [7.380311, -1.299547, 2.120755], [4.444914, 7.448828, 2.033964], [8.787984, 5.897201, 4.312682], [5.914264, 0.203056, 4.105295], [6.041622, 3.126361, 4.179975], [5.862035, 6.032372, 4.057755], [3.056661, 0.107801, 4.016413], [7.087773, 1.239777, 14.642077], [6.569381, 5.37409, 14.864022], [3.069747, 0.566802, 14.670437], [8.288861, 7.70226, 14.630181], [10.422866, 5.862037, 14.698343], [6.234778, 7.324286, 12.631325], [8.508345, 5.602523, 12.637057], [5.058439, 1.001008, 12.632843], [7.414114, -0.784364, 12.647086], [6.783064, 3.309847, 12.692003], [5.361547, -1.03905, 10.606016], [10.585633, 5.928497, 10.597356], [7.103481, 1.271689, 10.614827], [6.507784, 5.323114, 10.581153], [3.037664, 0.68692, 10.601845], [7.394517, -0.710203, 8.519725], [6.806507, 3.278493, 8.553014], [6.217441, 7.370772, 8.541652], [8.551802, 5.667898, 8.602568], [5.114428, 0.977405, 8.547175], [6.580654, 5.26356, 6.533063], [3.079832, 0.77509, 6.606118], [5.296903, -1.049504, 6.48905], [10.548875, 5.951192, 6.574871], [7.191462, 1.354269, 6.337021], [12.46054, 6.073576, 16.272158]]}}], "run_times": ["r²SCAN equation of state in the DFT code (1 atoms): 14 s on 16 vCPUs (Intel Xeon).", "vibrations with the learned potential PET-OMat (108 atoms): 63 s on 16 vCPUs (Intel Xeon).", "search for sites, and vibrations, with the learned potential PET-OMat, 4 runs (88 to 108 atoms): 106 to 184 s each on 16 vCPUs (AMD EPYC, Intel Xeon).", "r²SCAN relaxation, 15 runs (88 to 108 atoms): 105 to 537 s each on 16 vCPUs (AMD EPYC, Intel Xeon).", "search for the boundary's structure with the learned potential PET-OMat, 3 runs (88 to 100 atoms): 48 to 56 s each on 16 vCPUs (Intel Xeon)."]}